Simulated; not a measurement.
{"material": "Co in Ir at 500 K", "family": "solutes at the grain boundaries of liners, plugs and other chip metals", "design": {"metal": "Ir", "solute": "Co", "kelvin": 500}, "subject": "A solute's segregation to high-angle grain boundaries of a metal", "method": "The DFT code: r²SCAN with PAW at 420 eV and Gaussian smearing of 0.2 eV, extrapolated to none, with spin where the host is Co, and a starting spin on solutes that may keep one. One solute lies in a crystal of 96 to 128 atoms, or at one of three high-angle boundaries in a periodic bicrystal of 80 to 112. The learned potential PET-OMat (or PET-MAD, for Ti, and for O and F in Co, Mo and W) picks up to four sites at each, and DFT relaxes them. The boundaries' widths, the harmonic vibrations and the thermal expansion come from such a potential. White and Coghlan's isotherm combines the sites. Each energy is corrected, from DFT's stress, for the strain that the cell would release if the grain could swell or the boundary widen. The boundary's stiffness is the potential's.", "check_against_measurements": {"summary": "No usable free energy of one solute was found measured in any of these metals, so the checks are on others. On fourteen pairs in Cu, Ni, Al, Pt and Nb, the change between two solutes was 0.28 eV off, against 0.46 for predicting no change, and on ten in Fe it was 0.55 against 0.35, mostly since P and S were 1.1 and 0.7 eV too strong, with nearly every large change in the right direction. The measured values were about 0.6 of ours, so the error grows with the strength. Four pairs in hcp metals were checked, which is too few for a verdict. Ca and Y in Mg (−0.37 and −0.25 eV) were near the −0.32 and −0.27 that we derived from single boundaries' profiles (Mouhib 2024, whose own value from the peak is about −0.16, and Robson 2016). Co and Cr in Zr were too strong by 1.2 and 0.5 eV, against tracer diffusion's −0.07 and 0 (Corvalán Moya 2007), and the cause is unchecked. In an as-grown Ru film, which needn't be at equilibrium, one impurity that segregates in our calculation wasn't enriched at the boundaries (Wang and co-workers). Nothing checks the deepest site or the added volume, and the clean boundaries' energies, which the reports print, failed a check against hot metals, by threefold in W and Mo.", "properties": {"free energy of segregation to the boundaries": {"bar": "unchecked", "least_change_taken_as_resolved": "0.7 eV"}}, "failed": {"a clean boundary's energy": "an error in a change of 0.60 in the logarithm, against a bar of 0.30 and 0.50 for predicting no change"}}, "limits": "Three ordered boundaries stand for a polycrystal's. The sites fill independently, so solutes neither attract nor repel one another, beyond their own images 5 to 10 Å away. Whether the solute would dissolve or precipitate isn't tested. A site is set aside if the boundary rebuilds around it and stays so without the solute. In the small cell one grain can slide about 1 Å towards a solute. Such sites are kept, and their number is rough. A solute with no preference comes out near −0.05 eV, since the sites that are counted can make several monolayers. The boundaries in Ti, hcp Co and Au include twins or other boundaries of low energy, since some that are more general rebuild in the potential. r²SCAN in the DFT code gives hcp Co a fault of −75 mJ/m², against a measured 27 (Korner 1983), and magnetises Pd, which is held nonmagnetic here. The causes are unchecked. A solute with spin starts from one state in each cell, and no lower one is sought. In test cells of non-magnetic metals, of which only Cu's had a grain boundary, other starts lowered none by more than 0.13 eV, except Co in Au (0.7 eV). At the twist boundaries of Ti and hcp Co, the k-mesh lacks some of the cell's symmetry along its long axis, which the DFT code may warn of. The effect wasn't measured.", "values": [{"property": "volume that one dissolved atom adds", "value": -2.421, "unit": "Å³"}, {"property": "free energy of segregation to the boundaries", "value": -0.157, "unit": "eV"}, {"property": "segregation energy at the deepest site that was calculated", "value": -0.293, "unit": "eV"}], "free_energy_of_segregation_eV_by_kelvin": {"400": -0.159, "500": -0.157, "600": -0.157, "700": -0.158, "800": -0.161, "900": -0.165}, "report": "Ir is fcc here, with a = 3.844 Å and a bulk modulus of 377 GPa.\nIn the grain, Co (in place of one Ir, 12 neighbours at 2.70 Å and the next at 3.83, +2.1 µB) changes the volume by -2.42 Å³, or -17% of one Ir atom's. The learned potential PET-OMat relaxed that cell, and r²SCAN relaxed it further.\nThe energy to move one Co from the grain to each site, without vibrations, so that a negative one attracts it. The learned potential PET-OMat picked and first relaxed these sites, and r²SCAN in the DFT code relaxed them further wherever its forces asked for that. A site's number names a place in that clean boundary, and is the same for every solute in this metal. Its count can take in other sites that are nearly alike.\n  Σ5(210) tilt, clean 1.67 J/m² at 0 K:\n    -0.29 eV, counted as 6.1 sites/nm² (in place of one Ir, 0.1 Å from site 2, 10 neighbours at 2.37–2.89 Å and the next at 3.64, +2.0 µB)\n    -0.22 eV, counted as 6.1 sites/nm² (in place of one Ir, 0.1 Å from site 1, 10 neighbours at 2.37–2.94 Å and the next at 3.60, +2.0 µB)\n    -0.20 eV, counted as 6.1 sites/nm² (in place of one Ir, 0.1 Å from site 7, 12 neighbours at 2.55–2.84 Å and the next at 3.78, +2.1 µB)\n    +0.38 eV, counted as 6.1 sites/nm² (interstitial, 9 neighbours at 2.33–2.72 Å and the next at 3.09, +1.7 µB)\n  Σ9(221) tilt, clean 1.33 J/m² at 0 K:\n    -0.07 eV, counted as 18.0 sites/nm² (in place of one Ir, 0.0 Å from site 5, with like sites only 2.72 Å apart, 12 neighbours at 2.64–2.72 Å and the next at 3.80, +1.9 µB)\n    -0.07 eV, counted as 9.0 sites/nm² (in place of one Ir, 0.0 Å from site 2, with like sites only 2.72 Å apart, 10 neighbours at 2.51–2.76 Å and the next at 3.38, +2.0 µB)\n    +0.08 eV, counted as 9.0 sites/nm² (in place of one Ir, 0.0 Å from site 4, with like sites only 2.72 Å apart, 11 neighbours at 2.68–2.72 Å and the next at 3.78, +2.0 µB)\n  Σ5(100) twist, clean 1.35 J/m² at 0 K:\n    -0.08 eV, counted as 21.7 sites/nm² (in place of one Ir, 0.0 Å from site 1, with like sites only 2.50 Å apart, 10 neighbours at 2.45–2.76 Å and the next at 3.50, +2.0 µB)\n    -0.05 eV, counted as 21.7 sites/nm² (in place of one Ir, 0.0 Å from site 3, with like sites only 2.70 Å apart, 12 neighbours at 2.62–2.84 Å and the next at 3.79, +2.1 µB)\n    +0.08 eV, counted as 2.7 sites/nm² (in place of one Ir, 0.0 Å from site 4, 12 neighbours at 2.69–2.70 Å and the next at 3.82, +2.0 µB)\nTo the three boundaries together, at 500 K and a quarter of a monolayer, the free energy of segregation is -0.16 eV. It would be -0.18 without the vibrations and thermal expansion, which are the learned potential's, on the structures that it relaxed.", "cells": [{"cell": "clean grain", "k_mesh": [6, 6, 6], "energy_eV": -1290461.7079003535, "stress_GPa": [[-0.1337, -0.0, -0.0], [-0.0, -0.1337, 0.0], [-0.0, 0.0, -0.1337]], "total_site_moment_bohr_magnetons": 0.0, "start_made_by": "the ideal lattice", "start_angstrom": {"symbols": ["Ir", "Ir", "Ir", "Ir", "Ir", "Ir", "Ir", "Ir", "Ir", "Ir", "Ir", "Ir", "Ir", "Ir", "Ir", "Ir", "Ir", "Ir", "Ir", "Ir", "Ir", "Ir", "Ir", "Ir", "Ir", "Ir", "Ir", "Ir", "Ir", "Ir", "Ir", "Ir", "Ir", "Ir", "Ir", "Ir", "Ir", "Ir", "Ir", "Ir", "Ir", "Ir", "Ir", "Ir", "Ir", "Ir", "Ir", "Ir", "Ir", "Ir", "Ir", "Ir", "Ir", "Ir", "Ir", "Ir", "Ir", "Ir", "Ir", "Ir", "Ir", "Ir", "Ir", "Ir", "Ir", "Ir", "Ir", "Ir", "Ir", "Ir", "Ir", "Ir", "Ir", "Ir", "Ir", "Ir", "Ir", "Ir", "Ir", "Ir", "Ir", "Ir", "Ir", "Ir", "Ir", "Ir", "Ir", "Ir", "Ir", "Ir", "Ir", "Ir", "Ir", "Ir", "Ir", "Ir", "Ir", "Ir", "Ir", "Ir", "Ir", "Ir", "Ir", "Ir", "Ir", "Ir", "Ir", "Ir"], "cell": [[11.5329, 0.0, 0.0], [0.0, 11.5329, 0.0], [0.0, 0.0, 11.5329]], "positions": [[0.0, 0.0, 0.0], [0.0, 1.92215, 1.92215], [1.92215, 0.0, 1.92215], [1.92215, 1.92215, 0.0], [0.0, 0.0, 3.8443], [0.0, 1.92215, 5.76645], [1.92215, 0.0, 5.76645], [1.92215, 1.92215, 3.8443], [0.0, 0.0, 7.6886], [0.0, 1.92215, 9.61075], [1.92215, 0.0, 9.61075], [1.92215, 1.92215, 7.6886], [0.0, 3.8443, 0.0], [0.0, 5.76645, 1.92215], [1.92215, 3.8443, 1.92215], [1.92215, 5.76645, 0.0], [0.0, 3.8443, 3.8443], [0.0, 5.76645, 5.76645], [1.92215, 3.8443, 5.76645], [1.92215, 5.76645, 3.8443], [0.0, 3.8443, 7.6886], [0.0, 5.76645, 9.61075], [1.92215, 3.8443, 9.61075], [1.92215, 5.76645, 7.6886], [0.0, 7.6886, 0.0], [0.0, 9.61075, 1.92215], [1.92215, 7.6886, 1.92215], [1.92215, 9.61075, 0.0], [0.0, 7.6886, 3.8443], [0.0, 9.61075, 5.76645], [1.92215, 7.6886, 5.76645], [1.92215, 9.61075, 3.8443], [0.0, 7.6886, 7.6886], [0.0, 9.61075, 9.61075], [1.92215, 7.6886, 9.61075], [1.92215, 9.61075, 7.6886], [3.8443, 0.0, 0.0], [3.8443, 1.92215, 1.92215], [5.76645, 0.0, 1.92215], [5.76645, 1.92215, 0.0], [3.8443, 0.0, 3.8443], [3.8443, 1.92215, 5.76645], [5.76645, 0.0, 5.76645], [5.76645, 1.92215, 3.8443], [3.8443, 0.0, 7.6886], [3.8443, 1.92215, 9.61075], [5.76645, 0.0, 9.61075], [5.76645, 1.92215, 7.6886], [3.8443, 3.8443, 0.0], [3.8443, 5.76645, 1.92215], [5.76645, 3.8443, 1.92215], [5.76645, 5.76645, 0.0], [3.8443, 3.8443, 3.8443], [3.8443, 5.76645, 5.76645], [5.76645, 3.8443, 5.76645], [5.76645, 5.76645, 3.8443], [3.8443, 3.8443, 7.6886], [3.8443, 5.76645, 9.61075], [5.76645, 3.8443, 9.61075], [5.76645, 5.76645, 7.6886], [3.8443, 7.6886, 0.0], [3.8443, 9.61075, 1.92215], [5.76645, 7.6886, 1.92215], [5.76645, 9.61075, 0.0], [3.8443, 7.6886, 3.8443], [3.8443, 9.61075, 5.76645], [5.76645, 7.6886, 5.76645], [5.76645, 9.61075, 3.8443], [3.8443, 7.6886, 7.6886], [3.8443, 9.61075, 9.61075], [5.76645, 7.6886, 9.61075], [5.76645, 9.61075, 7.6886], [7.6886, 0.0, 0.0], [7.6886, 1.92215, 1.92215], [9.61075, 0.0, 1.92215], [9.61075, 1.92215, 0.0], [7.6886, 0.0, 3.8443], [7.6886, 1.92215, 5.76645], [9.61075, 0.0, 5.76645], [9.61075, 1.92215, 3.8443], [7.6886, 0.0, 7.6886], [7.6886, 1.92215, 9.61075], [9.61075, 0.0, 9.61075], [9.61075, 1.92215, 7.6886], [7.6886, 3.8443, 0.0], [7.6886, 5.76645, 1.92215], [9.61075, 3.8443, 1.92215], [9.61075, 5.76645, 0.0], [7.6886, 3.8443, 3.8443], [7.6886, 5.76645, 5.76645], [9.61075, 3.8443, 5.76645], [9.61075, 5.76645, 3.8443], [7.6886, 3.8443, 7.6886], [7.6886, 5.76645, 9.61075], [9.61075, 3.8443, 9.61075], [9.61075, 5.76645, 7.6886], [7.6886, 7.6886, 0.0], [7.6886, 9.61075, 1.92215], [9.61075, 7.6886, 1.92215], [9.61075, 9.61075, 0.0], [7.6886, 7.6886, 3.8443], [7.6886, 9.61075, 5.76645], [9.61075, 7.6886, 5.76645], [9.61075, 9.61075, 3.8443], [7.6886, 7.6886, 7.6886], [7.6886, 9.61075, 9.61075], [9.61075, 7.6886, 9.61075], [9.61075, 9.61075, 7.6886]]}, "relaxed_by_dft_angstrom": {"symbols": ["Ir", "Ir", "Ir", "Ir", "Ir", "Ir", "Ir", "Ir", "Ir", "Ir", "Ir", "Ir", "Ir", "Ir", "Ir", "Ir", "Ir", "Ir", "Ir", "Ir", "Ir", "Ir", "Ir", "Ir", "Ir", "Ir", "Ir", "Ir", "Ir", "Ir", "Ir", "Ir", "Ir", "Ir", "Ir", "Ir", "Ir", "Ir", "Ir", "Ir", "Ir", "Ir", "Ir", "Ir", "Ir", "Ir", "Ir", "Ir", "Ir", "Ir", "Ir", "Ir", "Ir", "Ir", "Ir", "Ir", "Ir", "Ir", "Ir", "Ir", "Ir", "Ir", "Ir", "Ir", "Ir", "Ir", "Ir", "Ir", "Ir", "Ir", "Ir", "Ir", "Ir", "Ir", "Ir", "Ir", "Ir", "Ir", "Ir", "Ir", "Ir", "Ir", "Ir", "Ir", "Ir", "Ir", "Ir", "Ir", "Ir", "Ir", "Ir", "Ir", "Ir", "Ir", "Ir", "Ir", "Ir", "Ir", "Ir", "Ir", "Ir", "Ir", "Ir", "Ir", "Ir", "Ir", "Ir", "Ir"], "cell": [[11.5329, 0.0, 0.0], [0.0, 11.5329, 0.0], [0.0, 0.0, 11.5329]], "positions": [[-0.0, -0.0, -0.0], [-0.0, 1.92215, 1.92215], [1.92215, -0.0, 1.92215], [1.92215, 1.92215, -0.0], [-0.0, -0.0, 3.8443], [-0.0, 1.92215, 5.76645], [1.92215, -0.0, 5.76645], [1.92215, 1.92215, 3.8443], [-0.0, -0.0, 7.6886], [-0.0, 1.92215, 9.61075], [1.92215, -0.0, 9.61075], [1.92215, 1.92215, 7.6886], [-0.0, 3.8443, -0.0], [-0.0, 5.76645, 1.92215], [1.92215, 3.8443, 1.92215], [1.92215, 5.76645, -0.0], [-0.0, 3.8443, 3.8443], [-0.0, 5.76645, 5.76645], [1.92215, 3.8443, 5.76645], [1.92215, 5.76645, 3.8443], [-0.0, 3.8443, 7.6886], [-0.0, 5.76645, 9.61075], [1.92215, 3.8443, 9.61075], [1.92215, 5.76645, 7.6886], [-0.0, 7.6886, -0.0], [-0.0, 9.61075, 1.92215], [1.92215, 7.6886, 1.92215], [1.92215, 9.61075, -0.0], [-0.0, 7.6886, 3.8443], [-0.0, 9.61075, 5.76645], [1.92215, 7.6886, 5.76645], [1.92215, 9.61075, 3.8443], [-0.0, 7.6886, 7.6886], [-0.0, 9.61075, 9.61075], [1.92215, 7.6886, 9.61075], [1.92215, 9.61075, 7.6886], [3.8443, -0.0, -0.0], [3.8443, 1.92215, 1.92215], [5.76645, -0.0, 1.92215], [5.76645, 1.92215, -0.0], [3.8443, -0.0, 3.8443], [3.8443, 1.92215, 5.76645], [5.76645, -0.0, 5.76645], [5.76645, 1.92215, 3.8443], [3.8443, -0.0, 7.6886], [3.8443, 1.92215, 9.61075], [5.76645, -0.0, 9.61075], [5.76645, 1.92215, 7.6886], [3.8443, 3.8443, -0.0], [3.8443, 5.76645, 1.92215], [5.76645, 3.8443, 1.92215], [5.76645, 5.76645, -0.0], [3.8443, 3.8443, 3.8443], [3.8443, 5.76645, 5.76645], [5.76645, 3.8443, 5.76645], [5.76645, 5.76645, 3.8443], [3.8443, 3.8443, 7.6886], [3.8443, 5.76645, 9.61075], [5.76645, 3.8443, 9.61075], [5.76645, 5.76645, 7.6886], [3.8443, 7.6886, -0.0], [3.8443, 9.61075, 1.92215], [5.76645, 7.6886, 1.92215], [5.76645, 9.61075, -0.0], [3.8443, 7.6886, 3.8443], [3.8443, 9.61075, 5.76645], [5.76645, 7.6886, 5.76645], [5.76645, 9.61075, 3.8443], [3.8443, 7.6886, 7.6886], [3.8443, 9.61075, 9.61075], [5.76645, 7.6886, 9.61075], [5.76645, 9.61075, 7.6886], [7.6886, -0.0, -0.0], [7.6886, 1.92215, 1.92215], [9.61075, -0.0, 1.92215], [9.61075, 1.92215, -0.0], [7.6886, -0.0, 3.8443], [7.6886, 1.92215, 5.76645], [9.61075, -0.0, 5.76645], [9.61075, 1.92215, 3.8443], [7.6886, -0.0, 7.6886], [7.6886, 1.92215, 9.61075], [9.61075, -0.0, 9.61075], [9.61075, 1.92215, 7.6886], [7.6886, 3.8443, -0.0], [7.6886, 5.76645, 1.92215], [9.61075, 3.8443, 1.92215], [9.61075, 5.76645, -0.0], [7.6886, 3.8443, 3.8443], [7.6886, 5.76645, 5.76645], [9.61075, 3.8443, 5.76645], [9.61075, 5.76645, 3.8443], [7.6886, 3.8443, 7.6886], [7.6886, 5.76645, 9.61075], [9.61075, 3.8443, 9.61075], [9.61075, 5.76645, 7.6886], [7.6886, 7.6886, -0.0], [7.6886, 9.61075, 1.92215], [9.61075, 7.6886, 1.92215], [9.61075, 9.61075, -0.0], [7.6886, 7.6886, 3.8443], [7.6886, 9.61075, 5.76645], [9.61075, 7.6886, 5.76645], [9.61075, 9.61075, 3.8443], [7.6886, 7.6886, 7.6886], [7.6886, 9.61075, 9.61075], [9.61075, 7.6886, 9.61075], [9.61075, 9.61075, 7.6886]]}}, {"cell": "grain with one Co", "site": "in place of one Ir, 12 neighbours at 2.70 Å and the next at 3.83, +2.1 µB", "energy_from_the_grain_eV": 0.0, "dft_version": "0.2.0", "k_mesh": [6, 6, 6], "energy_eV": -1283644.4298424283, "stress_GPa": [[0.4619, -0.0, -0.0], [-0.0, 0.4619, -0.0], [-0.0, -0.0, 0.4619]], "total_site_moment_bohr_magnetons": 2.74, "start_made_by": "relaxation in the learned potential PET-OMat", "start_angstrom": {"symbols": ["Co", "Ir", "Ir", "Ir", "Ir", "Ir", "Ir", "Ir", "Ir", "Ir", "Ir", "Ir", "Ir", "Ir", "Ir", "Ir", "Ir", "Ir", "Ir", "Ir", "Ir", "Ir", "Ir", "Ir", "Ir", "Ir", "Ir", "Ir", "Ir", "Ir", "Ir", "Ir", "Ir", "Ir", "Ir", "Ir", "Ir", "Ir", "Ir", "Ir", "Ir", "Ir", "Ir", "Ir", "Ir", "Ir", "Ir", "Ir", "Ir", "Ir", "Ir", "Ir", "Ir", "Ir", "Ir", "Ir", "Ir", "Ir", "Ir", "Ir", "Ir", "Ir", "Ir", "Ir", "Ir", "Ir", "Ir", "Ir", "Ir", "Ir", "Ir", "Ir", "Ir", "Ir", "Ir", "Ir", "Ir", "Ir", "Ir", "Ir", "Ir", "Ir", "Ir", "Ir", "Ir", "Ir", "Ir", "Ir", "Ir", "Ir", "Ir", "Ir", "Ir", "Ir", "Ir", "Ir", "Ir", "Ir", "Ir", "Ir", "Ir", "Ir", "Ir", "Ir", "Ir", "Ir", "Ir", "Ir"], "cell": [[11.5329, 0.0, 0.0], [0.0, 11.5329, 0.0], [0.0, 0.0, 11.5329]], "positions": [[0.001142, 0.002503, 0.005775], [0.001142, 1.907943, 1.911215], [1.906582, 0.002503, 1.911215], [1.906582, 1.907943, 0.005775], [0.001142, 0.002503, 3.840036], [0.001142, 1.923418, 5.772225], [1.922056, 0.002503, 5.772225], [1.922479, 1.923841, 3.847162], [0.001142, 0.002503, 7.704414], [0.001142, 1.907943, 9.633235], [1.906582, 0.002503, 9.633235], [1.922479, 1.923841, 7.697289], [0.001142, 3.836764, 0.005775], [0.001142, 5.768953, 1.92669], [1.922479, 3.84389, 1.927113], [1.922056, 5.768953, 0.005775], [0.001142, 3.841582, 3.844854], [0.001142, 5.768953, 5.772225], [1.923702, 3.847054, 5.772225], [1.923702, 5.768953, 3.850325], [0.001142, 3.841582, 7.699596], [0.001142, 5.768953, 9.61776], [1.922479, 3.84389, 9.617337], [1.923702, 5.768953, 7.694125], [0.001142, 7.701142, 0.005775], [0.001142, 9.629963, 1.911215], [1.922479, 7.694017, 1.927113], [1.906582, 9.629963, 0.005775], [0.001142, 7.696324, 3.844854], [0.001142, 9.614489, 5.772225], [1.923702, 7.690853, 5.772225], [1.922479, 9.614066, 3.847162], [0.001142, 7.696324, 7.699596], [0.001142, 9.629963, 9.633235], [1.922479, 7.694017, 9.617337], [1.922479, 9.614066, 7.697289], [3.835403, 0.002503, 0.005775], [3.842528, 1.923841, 1.927113], [5.767592, 0.002503, 1.92669], [5.767592, 1.923418, 0.005775], [3.840221, 0.002503, 3.844854], [3.845692, 1.925063, 5.772225], [5.767592, 0.002503, 5.772225], [5.767592, 1.925063, 3.850325], [3.840221, 0.002503, 7.699596], [3.842528, 1.923841, 9.617337], [5.767592, 0.002503, 9.61776], [5.767592, 1.925063, 7.694125], [3.840221, 3.841582, 0.005775], [3.845692, 5.768953, 1.928335], [5.767592, 3.847054, 1.928335], [5.767592, 5.768953, 0.005775], [3.844478, 3.845839, 3.849111], [3.846091, 5.768953, 5.772225], [5.767592, 3.847452, 5.772225], [5.767592, 5.768953, 3.850724], [3.844478, 3.845839, 7.695339], [3.845692, 5.768953, 9.616115], [5.767592, 3.847054, 9.616115], [5.767592, 5.768953, 7.693726], [3.840221, 7.696324, 0.005775], [3.842528, 9.614066, 1.927113], [5.767592, 7.690853, 1.928335], [5.767592, 9.614489, 0.005775], [3.844478, 7.692067, 3.849111], [3.845692, 9.612843, 5.772225], [5.767592, 7.690454, 5.772225], [5.767592, 9.612843, 3.850325], [3.844478, 7.692067, 7.695339], [3.842528, 9.614066, 9.617337], [5.767592, 7.690853, 9.616115], [5.767592, 9.612843, 7.694125], [7.699781, 0.002503, 0.005775], [7.692655, 1.923841, 1.927113], [9.628602, 0.002503, 1.911215], [9.628602, 1.907943, 0.005775], [7.694963, 0.002503, 3.844854], [7.689491, 1.925063, 5.772225], [9.613127, 0.002503, 5.772225], [9.612704, 1.923841, 3.847162], [7.694963, 0.002503, 7.699596], [7.692655, 1.923841, 9.617337], [9.628602, 0.002503, 9.633235], [9.612704, 1.923841, 7.697289], [7.694963, 3.841582, 0.005775], [7.689491, 5.768953, 1.928335], [9.612704, 3.84389, 1.927113], [9.613127, 5.768953, 0.005775], [7.690706, 3.845839, 3.849111], [7.689093, 5.768953, 5.772225], [9.611482, 3.847054, 5.772225], [9.611482, 5.768953, 3.850325], [7.690706, 3.845839, 7.695339], [7.689491, 5.768953, 9.616115], [9.612704, 3.84389, 9.617337], [9.611482, 5.768953, 7.694125], [7.694963, 7.696324, 0.005775], [7.692655, 9.614066, 1.927113], [9.612704, 7.694017, 1.927113], [9.628602, 9.629963, 0.005775], [7.690706, 7.692067, 3.849111], [7.689491, 9.612843, 5.772225], [9.611482, 7.690853, 5.772225], [9.612704, 9.614066, 3.847162], [7.690706, 7.692067, 7.695339], [7.692655, 9.614066, 9.617337], [9.612704, 7.694017, 9.617337], [9.612704, 9.614066, 7.697289]]}, "relaxed_by_dft_angstrom": {"symbols": ["Co", "Ir", "Ir", "Ir", "Ir", "Ir", "Ir", "Ir", "Ir", "Ir", "Ir", "Ir", "Ir", "Ir", "Ir", "Ir", "Ir", "Ir", "Ir", "Ir", "Ir", "Ir", "Ir", "Ir", "Ir", "Ir", "Ir", "Ir", "Ir", "Ir", "Ir", "Ir", "Ir", "Ir", "Ir", "Ir", "Ir", "Ir", "Ir", "Ir", "Ir", "Ir", "Ir", "Ir", "Ir", "Ir", "Ir", "Ir", "Ir", "Ir", "Ir", "Ir", "Ir", "Ir", "Ir", "Ir", "Ir", "Ir", "Ir", "Ir", "Ir", "Ir", "Ir", "Ir", "Ir", "Ir", "Ir", "Ir", "Ir", "Ir", "Ir", "Ir", "Ir", "Ir", "Ir", "Ir", "Ir", "Ir", "Ir", "Ir", "Ir", "Ir", "Ir", "Ir", "Ir", "Ir", "Ir", "Ir", "Ir", "Ir", "Ir", "Ir", "Ir", "Ir", "Ir", "Ir", "Ir", "Ir", "Ir", "Ir", "Ir", "Ir", "Ir", "Ir", "Ir", "Ir", "Ir", "Ir"], "cell": [[11.5329, 0.0, 0.0], [0.0, 11.5329, 0.0], [0.0, 0.0, 11.5329]], "positions": [[0.001142, 0.002503, 0.005775], [0.001142, 1.911844, 1.915116], [1.910483, 0.002503, 1.915116], [1.910483, 1.911844, 0.005775], [0.001142, 0.002503, 3.838461], [0.001142, 1.924049, 5.772225], [1.922687, 0.002503, 5.772225], [1.922524, 1.923885, 3.846804], [0.001142, 0.002503, 7.705989], [0.001142, 1.911844, 9.629334], [1.910483, 0.002503, 9.629334], [1.922524, 1.923885, 7.697646], [0.001142, 3.835189, 0.005775], [0.001142, 5.768953, 1.927321], [1.922524, 3.843532, 1.927157], [1.922687, 5.768953, 0.005775], [0.001142, 3.847912, 3.851184], [0.001142, 5.768953, 5.772225], [1.924754, 3.846854, 5.772225], [1.924754, 5.768953, 3.850126], [0.001142, 3.847912, 7.693266], [0.001142, 5.768953, 9.617129], [1.922524, 3.843532, 9.617293], [1.924754, 5.768953, 7.694324], [0.001142, 7.702717, 0.005775], [0.001142, 9.626062, 1.915116], [1.922524, 7.694375, 1.927157], [1.910483, 9.626062, 0.005775], [0.001142, 7.689995, 3.851184], [0.001142, 9.613858, 5.772225], [1.924754, 7.691052, 5.772225], [1.922524, 9.614021, 3.846804], [0.001142, 7.689995, 7.693266], [0.001142, 9.626062, 9.629334], [1.922524, 7.694375, 9.617293], [1.922524, 9.614021, 7.697646], [3.833828, 0.002503, 0.005775], [3.84217, 1.923885, 1.927157], [5.767592, 0.002503, 1.927321], [5.767592, 1.924049, 0.005775], [3.84655, 0.002503, 3.851184], [3.845493, 1.926115, 5.772225], [5.767592, 0.002503, 5.772225], [5.767592, 1.926115, 3.850126], [3.84655, 0.002503, 7.693266], [3.84217, 1.923885, 9.617293], [5.767592, 0.002503, 9.617129], [5.767592, 1.926115, 7.694324], [3.84655, 3.847912, 0.005775], [3.845493, 5.768953, 1.929387], [5.767592, 3.846854, 1.929387], [5.767592, 5.768953, 0.005775], [3.844057, 3.845418, 3.84869], [3.846083, 5.768953, 5.772225], [5.767592, 3.847444, 5.772225], [5.767592, 5.768953, 3.850716], [3.844057, 3.845418, 7.69576], [3.845493, 5.768953, 9.615063], [5.767592, 3.846854, 9.615063], [5.767592, 5.768953, 7.693734], [3.84655, 7.689995, 0.005775], [3.84217, 9.614021, 1.927157], [5.767592, 7.691052, 1.929387], [5.767592, 9.613858, 0.005775], [3.844057, 7.692488, 3.84869], [3.845493, 9.611791, 5.772225], [5.767592, 7.690462, 5.772225], [5.767592, 9.611791, 3.850126], [3.844057, 7.692488, 7.69576], [3.84217, 9.614021, 9.617293], [5.767592, 7.691052, 9.615063], [5.767592, 9.611791, 7.694324], [7.701356, 0.002503, 0.005775], [7.693013, 1.923885, 1.927157], [9.624701, 0.002503, 1.915116], [9.624701, 1.911844, 0.005775], [7.688633, 0.002503, 3.851184], [7.689691, 1.926115, 5.772225], [9.612496, 0.002503, 5.772225], [9.61266, 1.923885, 3.846804], [7.688633, 0.002503, 7.693266], [7.693013, 1.923885, 9.617293], [9.624701, 0.002503, 9.629334], [9.61266, 1.923885, 7.697646], [7.688633, 3.847912, 0.005775], [7.689691, 5.768953, 1.929387], [9.61266, 3.843532, 1.927157], [9.612496, 5.768953, 0.005775], [7.691127, 3.845418, 3.84869], [7.689101, 5.768953, 5.772225], [9.61043, 3.846854, 5.772225], [9.61043, 5.768953, 3.850126], [7.691127, 3.845418, 7.69576], [7.689691, 5.768953, 9.615063], [9.61266, 3.843532, 9.617293], [9.61043, 5.768953, 7.694324], [7.688633, 7.689995, 0.005775], [7.693013, 9.614021, 1.927157], [9.61266, 7.694375, 1.927157], [9.624701, 9.626062, 0.005775], [7.691127, 7.692488, 3.84869], [7.689691, 9.611791, 5.772225], [9.61043, 7.691052, 5.772225], [9.61266, 9.614021, 3.846804], [7.691127, 7.692488, 7.69576], [7.693013, 9.614021, 9.617293], [9.61266, 7.694375, 9.617293], [9.61266, 9.614021, 7.697646]]}}, {"cell": "clean Σ5(210) tilt boundary", "k_mesh": [4, 4, 2], "energy_eV": -1051473.5005912539, "stress_GPa": [[4.3526, 0.0093, -0.1325], [0.0093, 4.9771, -0.5506], [-0.1325, -0.5506, -0.8542]], "total_site_moment_bohr_magnetons": 0.0, "start_made_by": "relaxation in the learned potential PET-OMat", "start_angstrom": {"symbols": ["Ir", "Ir", "Ir", "Ir", "Ir", "Ir", "Ir", "Ir", "Ir", "Ir", "Ir", "Ir", "Ir", "Ir", "Ir", "Ir", "Ir", "Ir", "Ir", "Ir", "Ir", "Ir", "Ir", "Ir", "Ir", "Ir", "Ir", "Ir", "Ir", "Ir", "Ir", "Ir", "Ir", "Ir", "Ir", "Ir", "Ir", "Ir", "Ir", "Ir", "Ir", "Ir", "Ir", "Ir", "Ir", "Ir", "Ir", "Ir", "Ir", "Ir", "Ir", "Ir", "Ir", "Ir", "Ir", "Ir", "Ir", "Ir", "Ir", "Ir", "Ir", "Ir", "Ir", "Ir", "Ir", "Ir", "Ir", "Ir", "Ir", "Ir", "Ir", "Ir", "Ir", "Ir", "Ir", "Ir", "Ir", "Ir", "Ir", "Ir", "Ir", "Ir", "Ir", "Ir", "Ir", "Ir", "Ir", "Ir"], "cell": [[7.6886, 0.0, 0.0], [0.0, 8.596116, 0.0], [1.890114, -0.787977, 19.69206]], "positions": [[5.745089, 3.503248, 15.555771], [5.747424, 0.955729, 16.19717], [3.823644, 2.66085, 17.117439], [3.823365, 0.11737, 18.029207], [5.74536, 1.806899, 18.804414], [9.588914, -0.77176, 19.70333], [1.931605, 1.735617, 0.910186], [3.853599, 3.425146, 1.685393], [3.85332, 0.881667, 2.597161], [1.929541, 2.586787, 3.51743], [1.931875, 0.039269, 4.158829], [3.830864, 1.742707, 14.346239], [5.760221, 3.463011, 13.145209], [1.914911, 0.926556, 12.472252], [3.837182, 2.613787, 11.614304], [3.838353, 0.076797, 10.681749], [1.916332, 1.771258, 9.8573], [3.838612, 3.46572, 9.032851], [3.839782, 0.92873, 8.100296], [5.762053, 2.61596, 7.242348], [1.916743, 0.079505, 6.569391], [3.8461, 1.79981, 5.368361], [7.667239, 7.801306, 15.555771], [7.669574, 5.253787, 16.19717], [5.745794, 6.958908, 17.117439], [5.745515, 4.415428, 18.029207], [7.66751, 6.104957, 18.804414], [3.822464, 3.526299, 19.70333], [3.853755, 6.033675, 0.910186], [5.775749, 7.723204, 1.685393], [5.77547, 5.179725, 2.597161], [3.851691, 6.884845, 3.51743], [3.854025, 4.337327, 4.158829], [5.753014, 6.040765, 14.346239], [7.682371, 7.761069, 13.145209], [3.837061, 5.224614, 12.472252], [5.759332, 6.911845, 11.614304], [5.760503, 4.374855, 10.681749], [3.838482, 6.069316, 9.8573], [5.760762, 7.763778, 9.032851], [5.761932, 5.226788, 8.100296], [7.684203, 6.914018, 7.242348], [3.838893, 4.377563, 6.569391], [5.76825, 6.097868, 5.368361], [1.900789, 3.503248, 15.555771], [1.903124, 0.955729, 16.19717], [7.667944, 2.66085, 17.117439], [7.667665, 0.11737, 18.029207], [1.90106, 1.806899, 18.804414], [5.744614, -0.77176, 19.70333], [5.775905, 1.735617, 0.910186], [7.697899, 3.425146, 1.685393], [7.69762, 0.881667, 2.597161], [5.773841, 2.586787, 3.51743], [5.776175, 0.039269, 4.158829], [7.675164, 1.742707, 14.346239], [1.915921, 3.463011, 13.145209], [5.759211, 0.926556, 12.472252], [7.681482, 2.613787, 11.614304], [7.682653, 0.076797, 10.681749], [5.760632, 1.771258, 9.8573], [7.682912, 3.46572, 9.032851], [7.684082, 0.92873, 8.100296], [1.917753, 2.61596, 7.242348], [5.761043, 0.079505, 6.569391], [7.6904, 1.79981, 5.368361], [3.822939, 7.801306, 15.555771], [3.825274, 5.253787, 16.19717], [1.901494, 6.958908, 17.117439], [1.901215, 4.415428, 18.029207], [3.82321, 6.104957, 18.804414], [7.666764, 3.526299, 19.70333], [7.698055, 6.033675, 0.910186], [1.931449, 7.723204, 1.685393], [1.93117, 5.179725, 2.597161], [7.695991, 6.884845, 3.51743], [7.698325, 4.337327, 4.158829], [1.908714, 6.040765, 14.346239], [3.838071, 7.761069, 13.145209], [7.681361, 5.224614, 12.472252], [1.915032, 6.911845, 11.614304], [1.916203, 4.374855, 10.681749], [7.682782, 6.069316, 9.8573], [1.916462, 7.763778, 9.032851], [1.917632, 5.226788, 8.100296], [3.839903, 6.914018, 7.242348], [7.683193, 4.377563, 6.569391], [1.92395, 6.097868, 5.368361]]}, "relaxed_by_dft_angstrom": {"symbols": ["Ir", "Ir", "Ir", "Ir", "Ir", "Ir", "Ir", "Ir", "Ir", "Ir", "Ir", "Ir", "Ir", "Ir", "Ir", "Ir", "Ir", "Ir", "Ir", "Ir", "Ir", "Ir", "Ir", "Ir", "Ir", "Ir", "Ir", "Ir", "Ir", "Ir", "Ir", "Ir", "Ir", "Ir", "Ir", "Ir", "Ir", "Ir", "Ir", "Ir", "Ir", "Ir", "Ir", "Ir", "Ir", "Ir", "Ir", "Ir", "Ir", "Ir", "Ir", "Ir", "Ir", "Ir", "Ir", "Ir", "Ir", "Ir", "Ir", "Ir", "Ir", "Ir", "Ir", "Ir", "Ir", "Ir", "Ir", "Ir", "Ir", "Ir", "Ir", "Ir", "Ir", "Ir", "Ir", "Ir", "Ir", "Ir", "Ir", "Ir", "Ir", "Ir", "Ir", "Ir", "Ir", "Ir", "Ir", "Ir"], "cell": [[7.6886, 0.0, 0.0], [0.0, 8.596116, 0.0], [1.890114, -0.787977, 19.69206]], "positions": [[5.74507, 3.507151, 15.552543], [5.747005, 0.956034, 16.211395], [3.823816, 2.675228, 17.130633], [3.823173, 0.119091, 18.03017], [5.745044, 1.812595, 18.803664], [9.588914, -0.771759, 19.70333], [1.93192, 1.729922, 0.910936], [3.853791, 3.423425, 1.68443], [3.853148, 0.867288, 2.583967], [1.929959, 2.586482, 3.503205], [1.931894, 0.035366, 4.162057], [3.831095, 1.735178, 14.336162], [5.760134, 3.450643, 13.148311], [1.9144, 0.919624, 12.457436], [3.837119, 2.622709, 11.604818], [3.838188, 0.066675, 10.683471], [1.916332, 1.771258, 9.8573], [3.838776, 3.475842, 9.031129], [3.839846, 0.919807, 8.109782], [5.762564, 2.622892, 7.257164], [1.91683, 0.091873, 6.566289], [3.84587, 1.807338, 5.378438], [7.66722, 7.805209, 15.552543], [7.669155, 5.254092, 16.211395], [5.745966, 6.973286, 17.130633], [5.745323, 4.417149, 18.03017], [7.667194, 6.110653, 18.803664], [3.822464, 3.526299, 19.70333], [3.85407, 6.02798, 0.910936], [5.775941, 7.721483, 1.68443], [5.775298, 5.165346, 2.583967], [3.852109, 6.88454, 3.503205], [3.854044, 4.333424, 4.162057], [5.753245, 6.033236, 14.336162], [7.682284, 7.748701, 13.148311], [3.83655, 5.217682, 12.457436], [5.759269, 6.920767, 11.604818], [5.760338, 4.364733, 10.683471], [3.838482, 6.069316, 9.8573], [5.760926, 7.7739, 9.031129], [5.761996, 5.217865, 8.109782], [7.684714, 6.92095, 7.257164], [3.83898, 4.389931, 6.566289], [5.76802, 6.105396, 5.378438], [1.90077, 3.507151, 15.552543], [1.902705, 0.956034, 16.211395], [7.668116, 2.675228, 17.130633], [7.667473, 0.119091, 18.03017], [1.900744, 1.812595, 18.803664], [5.744614, -0.771759, 19.70333], [5.77622, 1.729922, 0.910936], [7.698091, 3.423425, 1.68443], [7.697448, 0.867288, 2.583967], [5.774259, 2.586482, 3.503205], [5.776194, 0.035366, 4.162057], [7.675395, 1.735178, 14.336162], [1.915834, 3.450643, 13.148311], [5.7587, 0.919624, 12.457436], [7.681419, 2.622709, 11.604818], [7.682488, 0.066675, 10.683471], [5.760632, 1.771258, 9.8573], [7.683076, 3.475842, 9.031129], [7.684146, 0.919807, 8.109782], [1.918264, 2.622892, 7.257164], [5.76113, 0.091873, 6.566289], [7.69017, 1.807338, 5.378438], [3.82292, 7.805209, 15.552543], [3.824855, 5.254092, 16.211395], [1.901666, 6.973286, 17.130633], [1.901023, 4.417149, 18.03017], [3.822894, 6.110653, 18.803664], [7.666764, 3.526299, 19.70333], [7.69837, 6.02798, 0.910936], [1.931641, 7.721483, 1.68443], [1.930998, 5.165346, 2.583967], [7.696409, 6.88454, 3.503205], [7.698344, 4.333424, 4.162057], [1.908945, 6.033236, 14.336162], [3.837984, 7.748701, 13.148311], [7.68085, 5.217682, 12.457436], [1.914969, 6.920767, 11.604818], [1.916038, 4.364733, 10.683471], [7.682782, 6.069316, 9.8573], [1.916626, 7.7739, 9.031129], [1.917696, 5.217865, 8.109782], [3.840414, 6.92095, 7.257164], [7.68328, 4.389931, 6.566289], [1.92372, 6.105396, 5.378438]]}}, {"cell": "Σ5(210) tilt boundary with one Co", "site": "in place of one Ir, 0.1 Å from site 2, 10 neighbours at 2.37–2.89 Å and the next at 3.64, +2.0 µB", "energy_from_the_grain_eV": -0.293, "dft_version": "0.2.0", "k_mesh": [4, 4, 2], "energy_eV": -1044656.4993741951, "stress_GPa": [[4.9111, 0.0063, -0.1373], [0.0063, 5.4855, -0.3654], [-0.1373, -0.3654, 0.7822]], "total_site_moment_bohr_magnetons": 2.53, "start_made_by": "relaxation in the learned potential PET-OMat", "start_angstrom": {"symbols": ["Ir", "Ir", "Ir", "Ir", "Ir", "Ir", "Ir", "Ir", "Ir", "Ir", "Ir", "Ir", "Ir", "Ir", "Ir", "Ir", "Ir", "Ir", "Ir", "Ir", "Ir", "Ir", "Ir", "Ir", "Ir", "Ir", "Ir", "Ir", "Ir", "Ir", "Ir", "Ir", "Ir", "Ir", "Ir", "Ir", "Ir", "Ir", "Ir", "Ir", "Ir", "Ir", "Ir", "Ir", "Ir", "Ir", "Ir", "Ir", "Ir", "Ir", "Ir", "Ir", "Ir", "Ir", "Ir", "Ir", "Ir", "Ir", "Ir", "Ir", "Ir", "Ir", "Ir", "Ir", "Ir", "Ir", "Ir", "Ir", "Ir", "Ir", "Ir", "Ir", "Ir", "Ir", "Ir", "Ir", "Ir", "Ir", "Co", "Ir", "Ir", "Ir", "Ir", "Ir", "Ir", "Ir", "Ir", "Ir"], "cell": [[7.6886, 0.0, 0.0], [0.0, 8.596116, 0.0], [1.890114, -0.787977, 19.69206]], "positions": [[5.747049, 3.513953, 15.554361], [5.738869, 0.959465, 16.194083], [3.825509, 2.676873, 17.128757], [3.825003, 0.112953, 17.999104], [5.746706, 1.812924, 18.796879], [9.590666, -0.769761, 19.695599], [1.933762, 1.728616, 0.894679], [3.854691, 3.425454, 1.685179], [3.853746, 0.867992, 2.583779], [1.933321, 2.587815, 3.503024], [1.932998, 0.038841, 4.167698], [3.830742, 1.720178, 14.322577], [5.758449, 3.451401, 13.158553], [1.915951, 0.913107, 12.466225], [3.835299, 2.616833, 11.633017], [3.836099, 0.056325, 10.737872], [1.916265, 1.768223, 9.875521], [3.836977, 3.478288, 9.050034], [3.838157, 0.916721, 8.135146], [5.761051, 2.622394, 7.274406], [1.916708, 0.089835, 6.57855], [3.844227, 1.810366, 5.401094], [7.668473, 7.815443, 15.55227], [7.670765, 5.261193, 16.209241], [5.735735, 6.977074, 17.102288], [5.748371, 4.421436, 18.028468], [7.669258, 6.120062, 18.793022], [3.823567, 3.528572, 19.700726], [3.857051, 6.031313, 0.908693], [5.777883, 7.72594, 1.6828], [5.776584, 5.16733, 2.586889], [3.853821, 6.887839, 3.507026], [3.85466, 4.337077, 4.169545], [5.744325, 6.044731, 14.347234], [7.679846, 7.752218, 13.153761], [3.834848, 5.233353, 12.471461], [5.733742, 6.93404, 11.662606], [5.760736, 4.367768, 10.706217], [3.836569, 6.073851, 9.895679], [5.753529, 7.777462, 9.05743], [5.764413, 5.220818, 8.135805], [7.682879, 6.924248, 7.27038], [3.836803, 4.393302, 6.580638], [5.767514, 6.109609, 5.389842], [1.901895, 3.513584, 15.554288], [1.914193, 0.959364, 16.194344], [7.669644, 2.676239, 17.128434], [7.669227, 0.123025, 18.028006], [1.902513, 1.812744, 18.796455], [5.745875, -0.769786, 19.695897], [5.777837, 1.732107, 0.911564], [7.700553, 3.425098, 1.684509], [7.700047, 0.869, 2.584268], [5.774143, 2.589285, 3.508802], [5.77806, 0.039737, 4.168265], [7.674304, 1.74541, 14.351424], [1.912921, 3.451521, 13.158861], [5.753695, 0.913219, 12.466163], [7.679879, 2.622927, 11.622306], [7.680566, 0.066752, 10.698641], [5.756914, 1.768123, 9.875512], [7.681149, 3.475915, 9.044428], [7.682398, 0.916759, 8.125957], [1.916392, 2.622299, 7.274072], [5.756748, 0.089389, 6.578754], [7.689504, 1.811231, 5.383589], [3.825759, 7.803162, 15.461408], [3.8266, 5.264652, 16.19216], [1.915593, 6.977042, 17.101179], [1.901464, 4.421566, 18.027958], [3.824534, 6.115487, 18.792934], [7.668375, 3.528655, 19.702922], [7.698714, 6.031001, 0.908626], [1.933166, 7.725392, 1.681364], [1.932727, 5.166837, 2.583492], [7.697824, 6.887129, 3.505761], [7.700633, 4.335791, 4.168006], [1.914581, 6.043827, 14.346433], [3.835893, 7.76631, 13.121022], [7.678849, 5.226575, 12.473908], [1.936758, 6.934174, 11.661905], [1.911784, 4.367361, 10.706149], [7.681172, 6.072836, 9.875891], [1.92032, 7.777605, 9.056836], [1.91205, 5.220987, 8.135755], [3.838847, 6.919923, 7.280343], [7.681151, 4.392488, 6.577968], [1.921983, 6.109721, 5.391024]]}, "relaxed_by_dft_angstrom": {"symbols": ["Ir", "Ir", "Ir", "Ir", "Ir", "Ir", "Ir", "Ir", "Ir", "Ir", "Ir", "Ir", "Ir", "Ir", "Ir", "Ir", "Ir", "Ir", "Ir", "Ir", "Ir", "Ir", "Ir", "Ir", "Ir", "Ir", "Ir", "Ir", "Ir", "Ir", "Ir", "Ir", "Ir", "Ir", "Ir", "Ir", "Ir", "Ir", "Ir", "Ir", "Ir", "Ir", "Ir", "Ir", "Ir", "Ir", "Ir", "Ir", "Ir", "Ir", "Ir", "Ir", "Ir", "Ir", "Ir", "Ir", "Ir", "Ir", "Ir", "Ir", "Ir", "Ir", "Ir", "Ir", "Ir", "Ir", "Ir", "Ir", "Ir", "Ir", "Ir", "Ir", "Ir", "Ir", "Ir", "Ir", "Ir", "Ir", "Co", "Ir", "Ir", "Ir", "Ir", "Ir", "Ir", "Ir", "Ir", "Ir"], "cell": [[7.6886, 0.0, 0.0], [0.0, 8.596116, 0.0], [1.890114, -0.787977, 19.69206]], "positions": [[5.747085, 3.507062, 15.557077], [5.736675, 0.955643, 16.187424], [3.824219, 2.674683, 17.132989], [3.823749, 0.108497, 18.000075], [5.745051, 1.808215, 18.796109], [9.589603, -0.771866, 19.69481], [1.932734, 1.726962, 0.896103], [3.854415, 3.422741, 1.685684], [3.853089, 0.866112, 2.583352], [1.932148, 2.586253, 3.503045], [1.931828, 0.036888, 4.167332], [3.831951, 1.716829, 14.315672], [5.760043, 3.456992, 13.158889], [1.907818, 0.925302, 12.465407], [3.83623, 2.613741, 11.629273], [3.837498, 0.067881, 10.719147], [1.91789, 1.772319, 9.873677], [3.838152, 3.477329, 9.050131], [3.83905, 0.926424, 8.121606], [5.764796, 2.627095, 7.270839], [1.915794, 0.092146, 6.577858], [3.844433, 1.809763, 5.4042], [7.667989, 7.813131, 15.555687], [7.669236, 5.255855, 16.2108], [5.738922, 6.970842, 17.104976], [5.746684, 4.416533, 18.030657], [7.668165, 6.114749, 18.796876], [3.822738, 3.524947, 19.70292], [3.856168, 6.02895, 0.909469], [5.776535, 7.723457, 1.684278], [5.775389, 5.165773, 2.588623], [3.852869, 6.885848, 3.506151], [3.85293, 4.335556, 4.17109], [5.754289, 6.037755, 14.356541], [7.681305, 7.758447, 13.154275], [3.83549, 5.228261, 12.472911], [5.735541, 6.931979, 11.664336], [5.760951, 4.371418, 10.704567], [3.837556, 6.078864, 9.898516], [5.754473, 7.780786, 9.055829], [5.767242, 5.225899, 8.136931], [7.683826, 6.929471, 7.262865], [3.838172, 4.396615, 6.583118], [5.765859, 6.110969, 5.390394], [1.900002, 3.50703, 15.557379], [1.914177, 0.955405, 16.187205], [7.66863, 2.676287, 17.13251], [7.668189, 0.11972, 18.029344], [1.902206, 1.80804, 18.795761], [5.745249, -0.772133, 19.694994], [5.776724, 1.729691, 0.911116], [7.698659, 3.422405, 1.683896], [7.698586, 0.868076, 2.584273], [5.772989, 2.588099, 3.508485], [5.777794, 0.038668, 4.168396], [7.674927, 1.739653, 14.359055], [1.914341, 3.45698, 13.159276], [5.76457, 0.925829, 12.465282], [7.68101, 2.640923, 11.613173], [7.681729, 0.071505, 10.699614], [5.757256, 1.772473, 9.873799], [7.682191, 3.477212, 9.040263], [7.6832, 0.913792, 8.130701], [1.914599, 2.626688, 7.270866], [5.760095, 0.091543, 6.577948], [7.691268, 1.809198, 5.379566], [3.825315, 7.789239, 15.482054], [3.825702, 5.257637, 16.193174], [1.910281, 6.970705, 17.103594], [1.901031, 4.416942, 18.030527], [3.823348, 6.11014, 18.795279], [7.667406, 3.525389, 19.704688], [7.697493, 6.028674, 0.909947], [1.932076, 7.723579, 1.681284], [1.931979, 5.166607, 2.584071], [7.696252, 6.885147, 3.50625], [7.700505, 4.33282, 4.168007], [1.905552, 6.036607, 14.35748], [3.836271, 7.792542, 13.115066], [7.68009, 5.233525, 12.475526], [1.93662, 6.931725, 11.663324], [1.91362, 4.370973, 10.704316], [7.681832, 6.076206, 9.868021], [1.921373, 7.780674, 9.055206], [1.910867, 5.225981, 8.136913], [3.83981, 6.922458, 7.278354], [7.682616, 4.39772, 6.576208], [1.925838, 6.11045, 5.391043]]}}, {"cell": "Σ5(210) tilt boundary with one Co", "site": "in place of one Ir, 0.1 Å from site 1, 10 neighbours at 2.37–2.94 Å and the next at 3.60, +2.0 µB", "energy_from_the_grain_eV": -0.215, "dft_version": "0.2.0", "k_mesh": [4, 4, 2], "energy_eV": -1044656.4212036763, "stress_GPa": [[4.8533, 0.0111, -0.1347], [0.0111, 5.4526, -0.5503], [-0.1347, -0.5503, 0.7787]], "total_site_moment_bohr_magnetons": 2.51, "start_made_by": "relaxation in the learned potential PET-OMat", "start_angstrom": {"symbols": ["Ir", "Ir", "Ir", "Ir", "Ir", "Ir", "Ir", "Ir", "Ir", "Ir", "Ir", "Ir", "Ir", "Ir", "Ir", "Ir", "Ir", "Ir", "Ir", "Ir", "Ir", "Ir", "Co", "Ir", "Ir", "Ir", "Ir", "Ir", "Ir", "Ir", "Ir", "Ir", "Ir", "Ir", "Ir", "Ir", "Ir", "Ir", "Ir", "Ir", "Ir", "Ir", "Ir", "Ir", "Ir", "Ir", "Ir", "Ir", "Ir", "Ir", "Ir", "Ir", "Ir", "Ir", "Ir", "Ir", "Ir", "Ir", "Ir", "Ir", "Ir", "Ir", "Ir", "Ir", "Ir", "Ir", "Ir", "Ir", "Ir", "Ir", "Ir", "Ir", "Ir", "Ir", "Ir", "Ir", "Ir", "Ir", "Ir", "Ir", "Ir", "Ir", "Ir", "Ir", "Ir", "Ir", "Ir", "Ir"], "cell": [[7.6886, 0.0, 0.0], [0.0, 8.596116, 0.0], [1.890114, -0.787977, 19.69206]], "positions": [[5.744558, 3.518937, 15.552018], [5.751703, 0.957409, 16.217015], [3.825205, 2.68252, 17.125728], [3.824668, 0.128935, 18.027517], [5.749377, 1.819226, 18.79672], [9.585934, -0.762221, 19.68942], [1.933358, 1.738795, 0.905942], [3.856989, 3.433819, 1.68115], [3.854847, 0.875151, 2.580406], [1.930982, 2.596456, 3.503833], [1.933231, 0.048091, 4.165226], [3.830074, 1.742117, 14.335891], [5.758431, 3.444214, 13.156507], [1.905395, 0.913053, 12.490596], [3.835574, 2.613689, 11.618845], [3.836464, 0.061198, 10.698482], [1.915907, 1.76209, 9.877772], [3.837115, 3.469297, 9.043366], [3.83849, 0.911543, 8.120225], [5.762141, 2.614754, 7.271933], [1.910466, 0.082516, 6.575398], [3.845668, 1.810738, 5.378009], [7.667318, 7.835004, 15.594034], [7.670827, 5.282738, 16.21119], [5.766433, 6.989755, 17.086637], [5.745003, 4.427909, 18.019874], [7.668557, 6.126731, 18.778358], [3.823674, 3.534273, 19.700612], [3.850893, 6.041372, 0.897584], [5.777447, 7.731048, 1.677104], [5.776729, 5.175782, 2.577772], [3.852802, 6.893839, 3.500442], [3.855735, 4.344625, 4.163224], [5.756552, 6.036233, 14.338265], [7.680153, 7.743375, 13.255304], [3.835259, 5.213898, 12.472061], [5.772308, 6.917184, 11.645896], [5.75868, 4.360059, 10.698162], [3.837013, 6.06708, 9.879605], [5.760163, 7.768602, 9.050756], [5.759107, 5.21119, 8.125732], [7.682813, 6.914125, 7.276492], [3.836847, 4.382828, 6.572681], [5.766743, 6.10916, 5.380528], [1.903703, 3.518541, 15.552179], [1.900058, 0.956768, 16.217333], [7.669398, 2.676542, 17.110103], [7.669122, 0.120539, 17.988942], [1.899407, 1.819227, 18.796902], [5.750351, -0.762082, 19.689397], [5.777802, 1.737612, 0.894876], [7.69795, 3.433806, 1.681698], [7.698669, 0.874548, 2.579797], [5.776411, 2.593395, 3.492855], [5.777573, 0.044624, 4.164002], [7.674429, 1.712527, 14.357117], [1.913394, 3.444541, 13.156454], [5.764039, 0.912978, 12.490522], [7.680025, 2.613293, 11.618889], [7.6806, 0.048928, 10.728866], [5.75784, 1.762185, 9.877659], [7.681648, 3.468033, 9.044796], [7.682551, 0.905062, 8.141725], [1.915565, 2.614309, 7.272983], [5.763446, 0.083682, 6.574505], [7.689101, 1.810848, 5.383941], [3.823734, 7.823127, 15.555226], [3.826358, 5.270255, 16.206339], [1.883797, 6.990002, 17.086829], [1.904589, 4.428212, 18.019769], [3.824637, 6.124971, 18.794819], [7.668035, 3.537134, 19.694601], [7.704521, 6.041435, 0.897619], [1.933277, 7.735298, 1.682429], [1.932288, 5.173363, 2.580028], [7.698704, 6.893932, 3.500764], [7.699369, 4.344915, 4.164122], [1.906317, 6.033257, 14.337033], [3.835861, 7.7428, 13.15747], [7.679057, 5.219044, 12.491933], [1.8987, 6.917006, 11.646373], [1.914568, 4.360333, 10.698234], [7.680987, 6.063303, 9.880875], [1.914006, 7.768418, 9.051679], [1.917649, 5.211614, 8.12556], [3.839166, 6.916262, 7.273853], [7.681262, 4.382835, 6.574389], [1.923254, 6.109388, 5.385922]]}, "relaxed_by_dft_angstrom": {"symbols": ["Ir", "Ir", "Ir", "Ir", "Ir", "Ir", "Ir", "Ir", "Ir", "Ir", "Ir", "Ir", "Ir", "Ir", "Ir", "Ir", "Ir", "Ir", "Ir", "Ir", "Ir", "Ir", "Co", "Ir", "Ir", "Ir", "Ir", "Ir", "Ir", "Ir", "Ir", "Ir", "Ir", "Ir", "Ir", "Ir", "Ir", "Ir", "Ir", "Ir", "Ir", "Ir", "Ir", "Ir", "Ir", "Ir", "Ir", "Ir", "Ir", "Ir", "Ir", "Ir", "Ir", "Ir", "Ir", "Ir", "Ir", "Ir", "Ir", "Ir", "Ir", "Ir", "Ir", "Ir", "Ir", "Ir", "Ir", "Ir", "Ir", "Ir", "Ir", "Ir", "Ir", "Ir", "Ir", "Ir", "Ir", "Ir", "Ir", "Ir", "Ir", "Ir", "Ir", "Ir", "Ir", "Ir", "Ir", "Ir"], "cell": [[7.6886, 0.0, 0.0], [0.0, 8.596116, 0.0], [1.890114, -0.787977, 19.69206]], "positions": [[5.743096, 3.523236, 15.554112], [5.73884, 0.967846, 16.21189], [3.823835, 2.70269, 17.133722], [3.823439, 0.133844, 18.027277], [5.74856, 1.82139, 18.796588], [9.585802, -0.758123, 19.690972], [1.932271, 1.740276, 0.904061], [3.855222, 3.436715, 1.681686], [3.853303, 0.877995, 2.582276], [1.930199, 2.596663, 3.503038], [1.932178, 0.051131, 4.167439], [3.831786, 1.734178, 14.323053], [5.759586, 3.441308, 13.155981], [1.904412, 0.91167, 12.49533], [3.836554, 2.61286, 11.617693], [3.837581, 0.058255, 10.696544], [1.917077, 1.758814, 9.877921], [3.838087, 3.464453, 9.042793], [3.83928, 0.909448, 8.120815], [5.762856, 2.612179, 7.270535], [1.912769, 0.077287, 6.577298], [3.84597, 1.807234, 5.374416], [7.668145, 7.832569, 15.60543], [7.66944, 5.269705, 16.216186], [5.759454, 6.986428, 17.090642], [5.743629, 4.429821, 18.023638], [7.667651, 6.131251, 18.778478], [3.822761, 3.537169, 19.705692], [3.849715, 6.045642, 0.898583], [5.77598, 7.733872, 1.678443], [5.775529, 5.178963, 2.579471], [3.852763, 6.895034, 3.498875], [3.853521, 4.346744, 4.164561], [5.74788, 6.028721, 14.330006], [7.680564, 7.74306, 13.239424], [3.836094, 5.210785, 12.469687], [5.771073, 6.912346, 11.647118], [5.760589, 4.357731, 10.697207], [3.837693, 6.063212, 9.876536], [5.761164, 7.764656, 9.05228], [5.759725, 5.209135, 8.125306], [7.683277, 6.911492, 7.276078], [3.838693, 4.37999, 6.572967], [5.768574, 6.106559, 5.376578], [1.903157, 3.523191, 15.553987], [1.911098, 0.96759, 16.21185], [7.668489, 2.673901, 17.114086], [7.667766, 0.126737, 17.99791], [1.89798, 1.821431, 18.797212], [5.748516, -0.757853, 19.690704], [5.776599, 1.741862, 0.901127], [7.697293, 3.436486, 1.682507], [7.697787, 0.878323, 2.582883], [5.774532, 2.596054, 3.494097], [5.776568, 0.048999, 4.165573], [7.675029, 1.722721, 14.35535], [1.915669, 3.441537, 13.156006], [5.767598, 0.911652, 12.495129], [7.681067, 2.610544, 11.616217], [7.681785, 0.045852, 10.724116], [5.758666, 1.759085, 9.876912], [7.682772, 3.46238, 9.044179], [7.683577, 0.903168, 8.139596], [1.916751, 2.611817, 7.271179], [5.76374, 0.078368, 6.575598], [7.690894, 1.808888, 5.375955], [3.823533, 7.828034, 15.556458], [3.825378, 5.274057, 16.200997], [1.88903, 6.986167, 17.090769], [1.903666, 4.429748, 18.023834], [3.823375, 6.125184, 18.800839], [7.667019, 3.536292, 19.694924], [7.703509, 6.045803, 0.89853], [1.932219, 7.738594, 1.685649], [1.931324, 5.177963, 2.583452], [7.69612, 6.895811, 3.497991], [7.699243, 4.349654, 4.164825], [1.915699, 6.027887, 14.330157], [3.837334, 7.743333, 13.156621], [7.680108, 5.217254, 12.490048], [1.901774, 6.912543, 11.647921], [1.914625, 4.357819, 10.697372], [7.682148, 6.058785, 9.878139], [1.914997, 7.763978, 9.052905], [1.91874, 5.209712, 8.12502], [3.840597, 6.913788, 7.271654], [7.682305, 4.377242, 6.575043], [1.924161, 6.10733, 5.381773]]}}, {"cell": "Σ5(210) tilt boundary with one Co", "site": "in place of one Ir, 0.1 Å from site 7, 12 neighbours at 2.55–2.84 Å and the next at 3.78, +2.1 µB", "energy_from_the_grain_eV": -0.203, "dft_version": "0.2.0", "k_mesh": [4, 4, 2], "energy_eV": -1044656.4246576861, "stress_GPa": [[5.0959, 0.0096, -0.1346], [0.0096, 5.5319, -0.4133], [-0.1346, -0.4133, 0.0069]], "total_site_moment_bohr_magnetons": 2.64, "start_made_by": "relaxation in the learned potential PET-OMat", "start_angstrom": {"symbols": ["Ir", "Ir", "Ir", "Ir", "Ir", "Ir", "Ir", "Ir", "Ir", "Ir", "Ir", "Ir", "Ir", "Ir", "Ir", "Ir", "Ir", "Ir", "Co", "Ir", "Ir", "Ir", "Ir", "Ir", "Ir", "Ir", "Ir", "Ir", "Ir", "Ir", "Ir", "Ir", "Ir", "Ir", "Ir", "Ir", "Ir", "Ir", "Ir", "Ir", "Ir", "Ir", "Ir", "Ir", "Ir", "Ir", "Ir", "Ir", "Ir", "Ir", "Ir", "Ir", "Ir", "Ir", "Ir", "Ir", "Ir", "Ir", "Ir", "Ir", "Ir", "Ir", "Ir", "Ir", "Ir", "Ir", "Ir", "Ir", "Ir", "Ir", "Ir", "Ir", "Ir", "Ir", "Ir", "Ir", "Ir", "Ir", "Ir", "Ir", "Ir", "Ir", "Ir", "Ir", "Ir", "Ir", "Ir", "Ir"], "cell": [[7.6886, 0.0, 0.0], [0.0, 8.596116, 0.0], [1.890114, -0.787977, 19.69206]], "positions": [[5.746617, 3.484954, 15.552291], [5.74788, 0.93916, 16.216685], [3.825566, 2.656154, 17.134143], [3.824678, 0.095886, 18.031751], [5.746388, 1.790521, 18.809906], [9.590227, -0.792128, 19.713081], [1.933438, 1.705938, 0.921113], [3.855436, 3.399536, 1.691134], [3.854716, 0.843806, 2.598311], [1.93378, 2.568027, 3.510921], [1.934286, 0.007261, 4.190257], [3.829714, 1.741231, 14.349195], [5.761519, 3.477983, 13.142793], [1.912664, 0.943707, 12.459183], [3.835756, 2.646881, 11.589605], [3.83673, 0.095538, 10.656398], [1.92362, 1.795528, 9.852101], [3.837278, 3.484005, 9.020118], [3.83827, 0.955204, 8.129336], [5.735656, 2.636748, 7.278233], [1.974625, 0.157549, 6.60053], [3.843211, 1.834031, 5.420839], [7.668183, 7.782388, 15.554793], [7.670513, 5.237713, 16.218045], [5.746943, 6.954805, 17.135897], [5.747076, 4.394779, 18.033508], [7.668988, 6.089393, 18.811179], [3.823629, 3.505702, 19.710605], [3.855758, 6.006755, 0.919413], [5.778369, 7.700616, 1.694941], [5.777016, 5.145995, 2.591763], [3.853635, 6.869781, 3.51833], [3.855678, 4.309616, 4.168356], [5.752586, 6.035119, 14.35286], [7.680413, 7.780542, 13.147924], [3.835004, 5.245136, 12.456786], [5.757436, 6.951614, 11.602487], [5.761577, 4.398563, 10.677308], [3.836832, 6.100548, 9.857671], [5.750048, 7.815211, 9.025764], [5.763397, 5.25122, 8.107496], [7.683681, 6.95623, 7.253757], [3.836799, 4.431276, 6.575705], [5.769532, 6.101433, 5.401329], [1.90223, 3.484557, 15.552297], [1.904751, 0.938929, 16.216868], [7.669366, 2.655641, 17.134192], [7.669049, 0.096454, 18.034806], [1.902614, 1.790272, 18.809018], [5.745694, -0.792656, 19.713327], [5.777838, 1.706032, 0.921638], [7.699805, 3.40144, 1.687104], [7.698977, 0.847069, 2.603881], [5.773917, 2.567891, 3.511377], [5.776684, 0.007205, 4.190519], [7.673759, 1.739665, 14.354844], [1.910537, 3.477967, 13.142676], [5.757724, 0.943759, 12.459116], [7.680139, 2.645969, 11.587735], [7.681044, 0.09541, 10.679395], [5.749493, 1.795343, 9.851972], [7.68107, 3.502656, 9.030405], [7.682346, 0.946541, 8.087318], [1.941883, 2.637358, 7.278212], [5.700122, 0.156674, 6.59948], [7.690064, 1.812311, 5.382438], [3.824871, 7.777734, 15.549647], [3.82637, 5.236715, 16.217081], [1.903566, 6.954368, 17.134022], [1.902444, 4.395062, 18.032807], [3.824221, 6.089314, 18.81096], [7.668202, 3.505727, 19.710595], [7.699931, 6.006635, 0.919007], [1.932316, 7.700639, 1.694848], [1.932504, 5.146164, 2.591635], [7.69744, 6.866677, 3.517832], [7.700145, 4.305247, 4.169106], [1.9063, 6.035349, 14.35327], [3.83604, 7.79202, 13.142643], [7.679464, 5.244044, 12.461177], [1.914181, 6.951489, 11.602449], [1.91148, 4.398445, 10.67718], [7.681315, 6.107843, 9.854287], [1.924523, 7.8153, 9.025572], [1.913268, 5.250629, 8.107602], [3.838889, 6.962788, 7.275917], [7.681124, 4.413392, 6.574468], [1.918041, 6.101923, 5.401169]]}, "relaxed_by_dft_angstrom": {"symbols": ["Ir", "Ir", "Ir", "Ir", "Ir", "Ir", "Ir", "Ir", "Ir", "Ir", "Ir", "Ir", "Ir", "Ir", "Ir", "Ir", "Ir", "Ir", "Co", "Ir", "Ir", "Ir", "Ir", "Ir", "Ir", "Ir", "Ir", "Ir", "Ir", "Ir", "Ir", "Ir", "Ir", "Ir", "Ir", "Ir", "Ir", "Ir", "Ir", "Ir", "Ir", "Ir", "Ir", "Ir", "Ir", "Ir", "Ir", "Ir", "Ir", "Ir", "Ir", "Ir", "Ir", "Ir", "Ir", "Ir", "Ir", "Ir", "Ir", "Ir", "Ir", "Ir", "Ir", "Ir", "Ir", "Ir", "Ir", "Ir", "Ir", "Ir", "Ir", "Ir", "Ir", "Ir", "Ir", "Ir", "Ir", "Ir", "Ir", "Ir", "Ir", "Ir", "Ir", "Ir", "Ir", "Ir", "Ir", "Ir"], "cell": [[7.6886, 0.0, 0.0], [0.0, 8.596116, 0.0], [1.890114, -0.787977, 19.69206]], "positions": [[5.74649, 3.471661, 15.555246], [5.74552, 0.930904, 16.215457], [3.824682, 2.649828, 17.134436], [3.82371, 0.087452, 18.030049], [5.745114, 1.781557, 18.809663], [9.589273, -0.797954, 19.714934], [1.931895, 1.698831, 0.920006], [3.854105, 3.393154, 1.690627], [3.853679, 0.844777, 2.60427], [1.927072, 2.562537, 3.509569], [1.938664, 0.001096, 4.186363], [3.83062, 1.744437, 14.342231], [5.765224, 3.490847, 13.144103], [1.911918, 0.95007, 12.461504], [3.836625, 2.654424, 11.592842], [3.83781, 0.107059, 10.655402], [1.921499, 1.806167, 9.857576], [3.838524, 3.491452, 9.020779], [3.838911, 0.972825, 8.102187], [5.74507, 2.641509, 7.270817], [1.953398, 0.155177, 6.595001], [3.844541, 1.83521, 5.396242], [7.668092, 7.771084, 15.558469], [7.669266, 5.230334, 16.21811], [5.746704, 6.947897, 17.136438], [5.74589, 4.385927, 18.032692], [7.667578, 6.080684, 18.811261], [3.823207, 3.499742, 19.710771], [3.854528, 5.999284, 0.918056], [5.777557, 7.692615, 1.693196], [5.77708, 5.141297, 2.591233], [3.852281, 6.864588, 3.513398], [3.854821, 4.30835, 4.168606], [5.755628, 6.033531, 14.354603], [7.681405, 7.792751, 13.151344], [3.835992, 5.255823, 12.449876], [5.758601, 6.962885, 11.603329], [5.758203, 4.41299, 10.676666], [3.83805, 6.119446, 9.85771], [5.750534, 7.819967, 9.02731], [5.760887, 5.259532, 8.104909], [7.683996, 6.960195, 7.26423], [3.838285, 4.427671, 6.576511], [5.771938, 6.101653, 5.405877], [1.901153, 3.471562, 15.555363], [1.904636, 0.930808, 16.216638], [7.668185, 2.64839, 17.134974], [7.667781, 0.087994, 18.034665], [1.90159, 1.781715, 18.80733], [5.745086, -0.797914, 19.713487], [5.777074, 1.699358, 0.920579], [7.698484, 3.394395, 1.685304], [7.697554, 0.841462, 2.604281], [5.777639, 2.562786, 3.511597], [5.769972, 0.001002, 4.187164], [7.674137, 1.741676, 14.360338], [1.909646, 3.49093, 13.144131], [5.760666, 0.950148, 12.460847], [7.681072, 2.655956, 11.588659], [7.682141, 0.09954, 10.679382], [5.754622, 1.806418, 9.857455], [7.682745, 3.513449, 9.030554], [7.683819, 0.957919, 8.091891], [1.934961, 2.641314, 7.271], [5.723973, 0.155749, 6.595617], [7.689264, 1.821372, 5.402409], [3.823507, 7.760679, 15.55299], [3.825171, 5.227183, 16.217244], [1.901752, 6.947816, 17.135211], [1.901386, 4.386177, 18.031936], [3.823366, 6.081209, 18.809565], [7.666745, 3.499626, 19.711359], [7.698667, 5.99925, 0.916837], [1.930784, 7.692918, 1.692634], [1.930148, 5.140962, 2.590168], [7.697046, 6.86361, 3.521933], [7.699172, 4.297517, 4.169131], [1.904409, 6.032738, 14.358494], [3.83826, 7.809845, 13.150446], [7.680829, 5.250452, 12.469683], [1.914899, 6.963456, 11.603721], [1.917369, 4.41328, 10.676306], [7.68218, 6.104154, 9.860743], [1.926119, 7.819835, 9.027244], [1.917714, 5.259676, 8.104792], [3.840151, 6.965845, 7.264749], [7.683027, 4.430448, 6.575352], [1.917123, 6.101979, 5.407627]]}}, {"cell": "Σ5(210) tilt boundary with one Co", "site": "interstitial, 9 neighbours at 2.33–2.72 Å and the next at 3.09, +1.7 µB", "energy_from_the_grain_eV": 0.381, "dft_version": "0.2.0", "k_mesh": [4, 4, 2], "energy_eV": -1056604.485657276, "stress_GPa": [[2.2554, -0.007, -0.1385], [-0.007, 2.9123, -0.4959], [-0.1385, -0.4959, -4.0434]], "total_site_moment_bohr_magnetons": 1.96, "start_made_by": "relaxation in the learned potential PET-OMat", "start_angstrom": {"symbols": ["Ir", "Ir", "Ir", "Ir", "Ir", "Ir", "Ir", "Ir", "Ir", "Ir", "Ir", "Ir", "Ir", "Ir", "Ir", "Ir", "Ir", "Ir", "Ir", "Ir", "Ir", "Ir", "Ir", "Ir", "Ir", "Ir", "Ir", "Ir", "Ir", "Ir", "Ir", "Ir", "Ir", "Ir", "Ir", "Ir", "Ir", "Ir", "Ir", "Ir", "Ir", "Ir", "Ir", "Ir", "Ir", "Ir", "Ir", "Ir", "Ir", "Ir", "Ir", "Ir", "Ir", "Ir", "Ir", "Ir", "Ir", "Ir", "Ir", "Ir", "Ir", "Ir", "Ir", "Ir", "Ir", "Ir", "Ir", "Ir", "Ir", "Ir", "Ir", "Ir", "Ir", "Ir", "Ir", "Ir", "Ir", "Ir", "Ir", "Ir", "Ir", "Ir", "Ir", "Ir", "Ir", "Ir", "Ir", "Ir", "Co"], "cell": [[7.6886, 0.0, 0.0], [0.0, 8.596116, 0.0], [1.890114, -0.787977, 19.69206]], "positions": [[5.746499, 3.424801, 15.548866], [5.748395, 0.897906, 16.208528], [3.823912, 2.610568, 17.120452], [3.826854, 0.050224, 18.012074], [5.747235, 1.744696, 18.789015], [9.590323, -0.834408, 19.679718], [1.958435, 1.661621, 0.886908], [3.85617, 3.350759, 1.670042], [3.855501, 0.806907, 2.594662], [1.931565, 2.528752, 3.497115], [1.817683, -0.033288, 4.144387], [3.828597, 1.743319, 14.374958], [5.765711, 3.546295, 13.161277], [1.916785, 0.998318, 12.486078], [3.837552, 2.713492, 11.623331], [3.837903, 0.163744, 10.708494], [1.927462, 1.867518, 9.902359], [3.838603, 3.576491, 9.05049], [3.84032, 1.029449, 8.138201], [5.775352, 2.729024, 7.302729], [1.885254, 0.218168, 6.589356], [3.843853, 1.923479, 5.476646], [7.667564, 7.729955, 15.556967], [7.672699, 5.196525, 16.204646], [5.748215, 6.911116, 17.123129], [5.747013, 4.338882, 17.986649], [7.669538, 6.037324, 18.786854], [3.822809, 3.455497, 19.687836], [3.856549, 5.943337, 0.843802], [5.777893, 7.652465, 1.64884], [5.776176, 5.095874, 2.556068], [3.85333, 6.775175, 3.332746], [3.858014, 4.264918, 4.160319], [5.754943, 6.047984, 14.374159], [7.682295, 7.846622, 13.164283], [3.836828, 5.284716, 12.53309], [5.759493, 7.00415, 11.625422], [5.762048, 4.456185, 10.703749], [3.838168, 6.14792, 9.946623], [5.764221, 7.872133, 9.063534], [5.760626, 5.303367, 8.133973], [7.682049, 7.015754, 7.281499], [3.837709, 4.501737, 6.574809], [5.809954, 6.088358, 5.363919], [1.903018, 3.429825, 15.555511], [1.904954, 0.897843, 16.209983], [7.671637, 2.610442, 17.119575], [7.667662, 0.050191, 18.01091], [1.902355, 1.738181, 18.798024], [5.746404, -0.835478, 19.689253], [5.753533, 1.661509, 0.886063], [7.70002, 3.357837, 1.670727], [7.698907, 0.823388, 2.491586], [5.77723, 2.526085, 3.496608], [5.894893, -0.035783, 4.149093], [7.674516, 1.745818, 14.3692], [1.910609, 3.54501, 13.164522], [5.756404, 0.997919, 12.485515], [7.682277, 2.705769, 11.617368], [7.682651, 0.163752, 10.702746], [5.7503, 1.867138, 9.902194], [7.683882, 3.578119, 9.049148], [7.686725, 1.021092, 8.165344], [1.905291, 2.725162, 7.299366], [5.799437, 0.226603, 6.591459], [7.690795, 1.787954, 5.390952], [3.826504, 7.72977, 15.557008], [3.825012, 5.19594, 16.206911], [1.903191, 6.910216, 17.116829], [1.903301, 4.344408, 18.013155], [3.8246, 6.037624, 18.786536], [7.669767, 3.456004, 19.687406], [7.700501, 5.953228, 0.88477], [1.934037, 7.65175, 1.647491], [1.934876, 5.093632, 2.554999], [7.700952, 6.813019, 3.460629], [7.700296, 4.263183, 4.164838], [1.904644, 6.048358, 14.367228], [3.837901, 7.844358, 13.166072], [7.680344, 5.29663, 12.475063], [1.91536, 7.002827, 11.626887], [1.914617, 4.455281, 10.706175], [7.682418, 6.16379, 9.885363], [1.912031, 7.872009, 9.066326], [1.917529, 5.302024, 8.136841], [3.836657, 6.980296, 7.458177], [7.68376, 4.493561, 6.583812], [1.879071, 6.104786, 5.388306], [3.852818, 7.956738, 5.342997]]}, "relaxed_by_dft_angstrom": {"symbols": ["Ir", "Ir", "Ir", "Ir", "Ir", "Ir", "Ir", "Ir", "Ir", "Ir", "Ir", "Ir", "Ir", "Ir", "Ir", "Ir", "Ir", "Ir", "Ir", "Ir", "Ir", "Ir", "Ir", "Ir", "Ir", "Ir", "Ir", "Ir", "Ir", "Ir", "Ir", "Ir", "Ir", "Ir", "Ir", "Ir", "Ir", "Ir", "Ir", "Ir", "Ir", "Ir", "Ir", "Ir", "Ir", "Ir", "Ir", "Ir", "Ir", "Ir", "Ir", "Ir", "Ir", "Ir", "Ir", "Ir", "Ir", "Ir", "Ir", "Ir", "Ir", "Ir", "Ir", "Ir", "Ir", "Ir", "Ir", "Ir", "Ir", "Ir", "Ir", "Ir", "Ir", "Ir", "Ir", "Ir", "Ir", "Ir", "Ir", "Ir", "Ir", "Ir", "Ir", "Ir", "Ir", "Ir", "Ir", "Ir", "Co"], "cell": [[7.6886, 0.0, 0.0], [0.0, 8.596116, 0.0], [1.890114, -0.787977, 19.69206]], "positions": [[5.745475, 3.409707, 15.551165], [5.747189, 0.887657, 16.204018], [3.823449, 2.600353, 17.118429], [3.824345, 0.036068, 18.008391], [5.744733, 1.731712, 18.785239], [9.588747, -0.843336, 19.6819], [1.954273, 1.653327, 0.879202], [3.853683, 3.341752, 1.667356], [3.853588, 0.806368, 2.576513], [1.931001, 2.529707, 3.496177], [1.805989, -0.028368, 4.13802], [3.828412, 1.74236, 14.387314], [5.768652, 3.559558, 13.163336], [1.919393, 1.00673, 12.490329], [3.839503, 2.72395, 11.620442], [3.840746, 0.175297, 10.706362], [1.92821, 1.87653, 9.90084], [3.840969, 3.585182, 9.050155], [3.842441, 1.040074, 8.140356], [5.775306, 2.726647, 7.295865], [1.889746, 0.214118, 6.596948], [3.846254, 1.933059, 5.485319], [7.666453, 7.709647, 15.558625], [7.671232, 5.184495, 16.205059], [5.745979, 6.899267, 17.120675], [5.744779, 4.323711, 17.989169], [7.666518, 6.024258, 18.787592], [3.821416, 3.446552, 19.688642], [3.854114, 5.937041, 0.84645], [5.777432, 7.646388, 1.650046], [5.772772, 5.095308, 2.556916], [3.852933, 6.765672, 3.359309], [3.854825, 4.252152, 4.162399], [5.755113, 6.045547, 14.387764], [7.685733, 7.86212, 13.164332], [3.839104, 5.292976, 12.528015], [5.761142, 7.01347, 11.62166], [5.76403, 4.468594, 10.699724], [3.840737, 6.158874, 9.945707], [5.76745, 7.877507, 9.063423], [5.764916, 5.313342, 8.124231], [7.685917, 7.02146, 7.287216], [3.840902, 4.501864, 6.576307], [5.808749, 6.112514, 5.38178], [1.900636, 3.410763, 15.558537], [1.902686, 0.885875, 16.208527], [7.668418, 2.600453, 17.118767], [7.666433, 0.035634, 18.006877], [1.900777, 1.725747, 18.796382], [5.744701, -0.845931, 19.686063], [5.753292, 1.653397, 0.877583], [7.697837, 3.352758, 1.669664], [7.696611, 0.830648, 2.49845], [5.773815, 2.528338, 3.49709], [5.898603, -0.03101, 4.140331], [7.673828, 1.744007, 14.381241], [1.914222, 3.559437, 13.166595], [5.757946, 1.006015, 12.489009], [7.68457, 2.71598, 11.611115], [7.684765, 0.175228, 10.698721], [5.754071, 1.876712, 9.900192], [7.685992, 3.587195, 9.046993], [7.688082, 1.03566, 8.155851], [1.910423, 2.725198, 7.294343], [5.797924, 0.218603, 6.597949], [7.691505, 1.790578, 5.392143], [3.824138, 7.709905, 15.558981], [3.822947, 5.184267, 16.203548], [1.90172, 6.899452, 17.116452], [1.90154, 4.332244, 18.012561], [3.823376, 6.025012, 18.787889], [7.667924, 3.447162, 19.688718], [7.698447, 5.942869, 0.88107], [1.930397, 7.645785, 1.650065], [1.934179, 5.095008, 2.557364], [7.697439, 6.811098, 3.469289], [7.698284, 4.261441, 4.168276], [1.903382, 6.044434, 14.383655], [3.841119, 7.859967, 13.16775], [7.682474, 5.303094, 12.479937], [1.918224, 7.013035, 11.622294], [1.917266, 4.467674, 10.702948], [7.684881, 6.171871, 9.889502], [1.914463, 7.877272, 9.064626], [1.919021, 5.312255, 8.126729], [3.840534, 6.983261, 7.436984], [7.686546, 4.4936, 6.582195], [1.882782, 6.119981, 5.391077], [3.849213, 8.002458, 5.33452]]}}, {"cell": "clean Σ9(221) tilt boundary", "k_mesh": [4, 4, 2], "energy_eV": -1147066.0286513057, "stress_GPa": [[1.8334, -0.0, -0.0], [-0.0, 0.2645, -0.0], [-0.0, -0.0, -0.5815]], "total_site_moment_bohr_magnetons": 0.0, "start_made_by": "relaxation in the learned potential PET-OMat", "start_angstrom": {"symbols": ["Ir", "Ir", "Ir", "Ir", "Ir", "Ir", "Ir", "Ir", "Ir", "Ir", "Ir", "Ir", "Ir", "Ir", "Ir", "Ir", "Ir", "Ir", "Ir", "Ir", "Ir", "Ir", "Ir", "Ir", "Ir", "Ir", "Ir", "Ir", "Ir", "Ir", "Ir", "Ir", "Ir", "Ir", "Ir", "Ir", "Ir", "Ir", "Ir", "Ir", "Ir", "Ir", "Ir", "Ir", "Ir", "Ir", "Ir", "Ir", "Ir", "Ir", "Ir", "Ir", "Ir", "Ir", "Ir", "Ir", "Ir", "Ir", "Ir", "Ir", "Ir", "Ir", "Ir", "Ir", "Ir", "Ir", "Ir", "Ir", "Ir", "Ir", "Ir", "Ir", "Ir", "Ir", "Ir", "Ir", "Ir", "Ir", "Ir", "Ir", "Ir", "Ir", "Ir", "Ir", "Ir", "Ir", "Ir", "Ir", "Ir", "Ir", "Ir", "Ir", "Ir", "Ir", "Ir", "Ir"], "cell": [[8.154992, 0.0, -0.0], [-0.0, 8.154992, -0.0], [0.0, 0.0, 21.099792]], "positions": [[0.678684, 7.547526, 16.382604], [2.037849, 1.568102, 17.001145], [0.678684, 3.905621, 17.550378], [2.037849, 6.122814, 18.220064], [0.678684, 0.233562, 18.90288], [2.037849, 2.520916, 19.515899], [0.678684, 4.768518, 20.141892], [2.037849, 7.015633, 20.797578], [0.678684, 1.164961, 0.329285], [2.037849, 3.412075, 0.98497], [0.678684, 5.659678, 1.610963], [2.037849, 7.947032, 2.223982], [0.678684, 2.05778, 2.906798], [2.037849, 4.274973, 3.576485], [0.678684, 6.612492, 4.125717], [2.037849, 0.633068, 4.744258], [2.037849, 3.47003, 15.294155], [0.678684, 5.645598, 14.675613], [2.037849, 7.983117, 14.126381], [0.678684, 2.045318, 13.456694], [2.037849, 4.311058, 12.773879], [0.678684, 6.598411, 12.160859], [2.037849, 0.691023, 11.534866], [0.678684, 2.938137, 10.879181], [2.037849, 5.242457, 10.247682], [0.678684, 7.489571, 9.591996], [2.037849, 1.582182, 8.966003], [0.678684, 3.869536, 8.352984], [2.037849, 6.135276, 7.670168], [0.678684, 0.197477, 7.000481], [2.037849, 2.534996, 6.451249], [0.678684, 4.710563, 5.832708], [3.397014, 7.547526, 16.382604], [4.75618, 1.568102, 17.001145], [3.397014, 3.905621, 17.550378], [4.75618, 6.122814, 18.220064], [3.397014, 0.233562, 18.90288], [4.75618, 2.520916, 19.515899], [3.397014, 4.768518, 20.141892], [4.75618, 7.015633, 20.797578], [3.397014, 1.164961, 0.329285], [4.75618, 3.412075, 0.98497], [3.397014, 5.659678, 1.610963], [4.75618, 7.947032, 2.223982], [3.397014, 2.05778, 2.906798], [4.75618, 4.274973, 3.576485], [3.397014, 6.612492, 4.125717], [4.75618, 0.633068, 4.744258], [4.75618, 3.47003, 15.294155], [3.397014, 5.645598, 14.675613], [4.75618, 7.983117, 14.126381], [3.397014, 2.045318, 13.456694], [4.75618, 4.311058, 12.773879], [3.397014, 6.598411, 12.160859], [4.75618, 0.691023, 11.534866], [3.397014, 2.938137, 10.879181], [4.75618, 5.242457, 10.247682], [3.397014, 7.489571, 9.591996], [4.75618, 1.582182, 8.966003], [3.397014, 3.869536, 8.352984], [4.75618, 6.135276, 7.670168], [3.397014, 0.197477, 7.000481], [4.75618, 2.534996, 6.451249], [3.397014, 4.710563, 5.832708], [6.115345, 7.547526, 16.382604], [7.47451, 1.568102, 17.001145], [6.115345, 3.905621, 17.550378], [7.47451, 6.122814, 18.220064], [6.115345, 0.233562, 18.90288], [7.47451, 2.520916, 19.515899], [6.115345, 4.768518, 20.141892], [7.47451, 7.015633, 20.797578], [6.115345, 1.164961, 0.329285], [7.47451, 3.412075, 0.98497], [6.115345, 5.659678, 1.610963], [7.47451, 7.947032, 2.223982], [6.115345, 2.05778, 2.906798], [7.47451, 4.274973, 3.576485], [6.115345, 6.612492, 4.125717], [7.47451, 0.633068, 4.744258], [7.47451, 3.47003, 15.294155], [6.115345, 5.645598, 14.675613], [7.47451, 7.983117, 14.126381], [6.115345, 2.045318, 13.456694], [7.47451, 4.311058, 12.773879], [6.115345, 6.598411, 12.160859], [7.47451, 0.691023, 11.534866], [6.115345, 2.938137, 10.879181], [7.47451, 5.242457, 10.247682], [6.115345, 7.489571, 9.591996], [7.47451, 1.582182, 8.966003], [6.115345, 3.869536, 8.352984], [7.47451, 6.135276, 7.670168], [6.115345, 0.197477, 7.000481], [7.47451, 2.534996, 6.451249], [6.115345, 4.710563, 5.832708]]}, "relaxed_by_dft_angstrom": {"symbols": ["Ir", "Ir", "Ir", "Ir", "Ir", "Ir", "Ir", "Ir", "Ir", "Ir", "Ir", "Ir", "Ir", "Ir", "Ir", "Ir", "Ir", "Ir", "Ir", "Ir", "Ir", "Ir", "Ir", "Ir", "Ir", "Ir", "Ir", "Ir", "Ir", "Ir", "Ir", "Ir", "Ir", "Ir", "Ir", "Ir", "Ir", "Ir", "Ir", "Ir", "Ir", "Ir", "Ir", "Ir", "Ir", "Ir", "Ir", "Ir", "Ir", "Ir", "Ir", "Ir", "Ir", "Ir", "Ir", "Ir", "Ir", "Ir", "Ir", "Ir", "Ir", "Ir", "Ir", "Ir", "Ir", "Ir", "Ir", "Ir", "Ir", "Ir", "Ir", "Ir", "Ir", "Ir", "Ir", "Ir", "Ir", "Ir", "Ir", "Ir", "Ir", "Ir", "Ir", "Ir", "Ir", "Ir", "Ir", "Ir", "Ir", "Ir", "Ir", "Ir", "Ir", "Ir", "Ir", "Ir"], "cell": [[8.154992, 0.0, 0.0], [0.0, 8.154992, 0.0], [0.0, 0.0, 21.099792]], "positions": [[0.678684, 7.545888, 16.38492], [2.037849, 1.570684, 17.001406], [0.678684, 3.912919, 17.555837], [2.037849, 6.133328, 18.237597], [0.678684, 0.245421, 18.905398], [2.037849, 2.519576, 19.513213], [0.678684, 4.77002, 20.144828], [2.037849, 7.016906, 20.796733], [0.678684, 1.163688, 0.330129], [2.037849, 3.410573, 0.982035], [0.678684, 5.661018, 1.613649], [2.037849, 7.935173, 2.221464], [0.678684, 2.047265, 2.889265], [2.037849, 4.267675, 3.571025], [0.678684, 6.609909, 4.125457], [2.037849, 0.634706, 4.741943], [2.037849, 3.468392, 15.291839], [0.678684, 5.64818, 14.675353], [2.037849, 7.990415, 14.120921], [0.678684, 2.055832, 13.439161], [2.037849, 4.322917, 12.77136], [0.678684, 6.597072, 12.163545], [2.037849, 0.692524, 11.531931], [0.678684, 2.93941, 10.880025], [2.037849, 5.241184, 10.246837], [0.678684, 7.488069, 9.594932], [2.037849, 1.583522, 8.963317], [0.678684, 3.857677, 8.355502], [2.037849, 6.124761, 7.687701], [0.678684, 0.190179, 7.005941], [2.037849, 2.532413, 6.45151], [0.678684, 4.712202, 5.835024], [3.397014, 7.545888, 16.38492], [4.75618, 1.570684, 17.001406], [3.397014, 3.912919, 17.555837], [4.75618, 6.133328, 18.237597], [3.397014, 0.245421, 18.905398], [4.75618, 2.519576, 19.513213], [3.397014, 4.77002, 20.144828], [4.75618, 7.016906, 20.796733], [3.397014, 1.163688, 0.330129], [4.75618, 3.410573, 0.982035], [3.397014, 5.661018, 1.613649], [4.75618, 7.935173, 2.221464], [3.397014, 2.047265, 2.889265], [4.75618, 4.267675, 3.571025], [3.397014, 6.609909, 4.125457], [4.75618, 0.634706, 4.741943], [4.75618, 3.468392, 15.291839], [3.397014, 5.64818, 14.675353], [4.75618, 7.990415, 14.120921], [3.397014, 2.055832, 13.439161], [4.75618, 4.322917, 12.77136], [3.397014, 6.597072, 12.163545], [4.75618, 0.692524, 11.531931], [3.397014, 2.93941, 10.880025], [4.75618, 5.241184, 10.246837], [3.397014, 7.488069, 9.594932], [4.75618, 1.583522, 8.963317], [3.397014, 3.857677, 8.355502], [4.75618, 6.124761, 7.687701], [3.397014, 0.190179, 7.005941], [4.75618, 2.532413, 6.45151], [3.397014, 4.712202, 5.835024], [6.115345, 7.545888, 16.38492], [7.47451, 1.570684, 17.001406], [6.115345, 3.912919, 17.555837], [7.47451, 6.133328, 18.237597], [6.115345, 0.245421, 18.905398], [7.47451, 2.519576, 19.513213], [6.115345, 4.77002, 20.144828], [7.47451, 7.016906, 20.796733], [6.115345, 1.163688, 0.330129], [7.47451, 3.410573, 0.982035], [6.115345, 5.661018, 1.613649], [7.47451, 7.935173, 2.221464], [6.115345, 2.047265, 2.889265], [7.47451, 4.267675, 3.571025], [6.115345, 6.609909, 4.125457], [7.47451, 0.634706, 4.741943], [7.47451, 3.468392, 15.291839], [6.115345, 5.64818, 14.675353], [7.47451, 7.990415, 14.120921], [6.115345, 2.055832, 13.439161], [7.47451, 4.322917, 12.77136], [6.115345, 6.597072, 12.163545], [7.47451, 0.692524, 11.531931], [6.115345, 2.93941, 10.880025], [7.47451, 5.241184, 10.246837], [6.115345, 7.488069, 9.594932], [7.47451, 1.583522, 8.963317], [6.115345, 3.857677, 8.355502], [7.47451, 6.124761, 7.687701], [6.115345, 0.190179, 7.005941], [7.47451, 2.532413, 6.45151], [6.115345, 4.712202, 5.835024]]}}, {"cell": "Σ9(221) tilt boundary with one Co", "site": "in place of one Ir, 0.0 Å from site 5, with like sites only 2.72 Å apart, 12 neighbours at 2.64–2.72 Å and the next at 3.80, +1.9 µB", "energy_from_the_grain_eV": -0.072, "dft_version": "0.2.0", "k_mesh": [4, 4, 2], "energy_eV": -1140248.8221309728, "stress_GPa": [[2.4722, -0.0, -0.0], [-0.0, 1.0185, 0.0712], [-0.0, 0.0712, 0.1499]], "total_site_moment_bohr_magnetons": 2.47, "start_made_by": "relaxation in the learned potential PET-OMat", "start_angstrom": {"symbols": ["Ir", "Ir", "Ir", "Ir", "Ir", "Ir", "Ir", "Ir", "Ir", "Ir", "Ir", "Ir", "Ir", "Ir", "Ir", "Ir", "Ir", "Ir", "Ir", "Ir", "Ir", "Ir", "Ir", "Ir", "Ir", "Ir", "Ir", "Ir", "Ir", "Ir", "Ir", "Ir", "Ir", "Ir", "Ir", "Ir", "Ir", "Ir", "Ir", "Ir", "Ir", "Ir", "Ir", "Ir", "Ir", "Ir", "Ir", "Ir", "Ir", "Ir", "Ir", "Ir", "Ir", "Ir", "Ir", "Ir", "Ir", "Ir", "Ir", "Ir", "Ir", "Ir", "Ir", "Ir", "Ir", "Ir", "Ir", "Ir", "Ir", "Ir", "Ir", "Ir", "Ir", "Ir", "Ir", "Co", "Ir", "Ir", "Ir", "Ir", "Ir", "Ir", "Ir", "Ir", "Ir", "Ir", "Ir", "Ir", "Ir", "Ir", "Ir", "Ir", "Ir", "Ir", "Ir", "Ir"], "cell": [[8.154992, 0.0, 0.0], [0.0, 8.154992, 0.0], [0.0, 0.0, 21.099792]], "positions": [[0.678333, 7.544646, 16.395604], [2.037497, 1.571101, 17.010692], [0.678527, 3.913693, 17.56624], [2.038606, 6.134533, 18.250216], [0.678186, 0.245469, 18.919483], [2.032786, 2.515534, 19.530284], [0.677496, 4.771093, 20.158365], [2.033907, 7.018971, 20.813409], [0.668936, 1.152062, 0.355767], [2.034931, 3.413016, 0.993604], [0.668313, 5.676155, 1.626824], [2.023296, 7.931938, 2.227622], [0.666266, 2.025064, 2.886751], [2.037584, 4.258395, 3.577696], [0.646304, 6.628005, 4.101241], [2.035684, 0.62622, 4.741853], [2.040629, 3.4757, 15.30201], [0.679944, 5.654811, 14.678148], [2.0386, 7.997354, 14.127842], [0.679625, 2.063301, 13.443655], [2.03892, 4.329158, 12.775374], [0.679441, 6.604967, 12.165349], [2.038714, 0.700915, 11.534239], [0.67924, 2.948083, 10.880754], [2.038513, 5.248444, 10.247466], [0.679642, 7.497186, 9.595303], [2.039234, 1.593133, 8.963037], [0.677993, 3.865715, 8.350134], [2.038823, 6.134128, 7.688088], [0.674122, 0.203762, 7.004429], [2.038918, 2.539655, 6.445287], [0.680137, 4.728335, 5.829325], [3.397958, 7.545211, 16.395899], [4.75842, 1.571101, 17.010692], [3.397958, 3.900087, 17.582801], [4.757311, 6.134533, 18.250216], [3.397958, 0.247055, 18.919684], [4.763131, 2.515534, 19.530284], [3.397958, 4.773576, 20.15752], [4.76201, 7.018971, 20.813409], [3.397958, 1.174852, 0.347753], [4.760985, 3.413016, 0.993604], [3.397958, 5.661562, 1.625533], [4.772621, 7.931938, 2.227622], [3.397958, 2.041602, 2.892919], [4.758333, 4.258395, 3.577696], [3.397958, 6.600885, 4.120476], [4.760233, 0.62622, 4.741853], [4.755288, 3.4757, 15.30201], [3.397958, 5.656666, 14.675892], [4.757317, 7.997354, 14.127842], [3.397958, 2.063182, 13.444765], [4.756997, 4.329158, 12.775374], [3.397958, 6.605074, 12.165071], [4.757203, 0.700915, 11.534239], [3.397958, 2.947466, 10.882396], [4.757404, 5.248444, 10.247466], [3.397958, 7.497167, 9.595056], [4.756683, 1.593133, 8.963037], [3.397958, 3.863942, 8.354453], [4.757094, 6.134128, 7.688088], [3.397958, 0.199816, 7.006344], [4.756999, 2.539655, 6.445287], [3.397958, 4.720339, 5.838693], [6.117584, 7.544646, 16.395604], [7.475454, 1.57124, 17.010877], [6.11739, 3.913693, 17.56624], [7.475454, 6.139458, 18.266047], [6.11773, 0.245469, 18.919483], [7.475454, 2.51874, 19.525527], [6.118421, 4.771093, 20.158365], [7.475454, 7.030459, 20.839276], [6.126981, 1.152062, 0.355767], [7.475454, 3.40458, 0.992429], [6.127604, 5.676155, 1.626824], [7.475454, 7.935969, 2.212019], [6.129651, 2.025064, 2.886751], [7.475454, 4.271449, 3.571441], [6.149613, 6.628005, 4.101241], [7.475454, 0.633829, 4.697201], [7.475454, 3.474697, 15.300095], [6.115973, 5.654811, 14.678148], [7.475454, 7.997061, 14.127441], [6.116292, 2.063301, 13.443655], [7.475454, 4.329482, 12.775056], [6.116476, 6.604967, 12.165349], [7.475454, 0.701734, 11.534134], [6.116677, 2.948083, 10.880754], [7.475454, 5.24844, 10.246747], [6.116275, 7.497186, 9.595303], [7.475454, 1.59324, 8.958705], [6.117924, 3.865715, 8.350134], [7.475454, 6.134794, 7.686703], [6.121795, 0.203762, 7.004429], [7.475454, 2.537806, 6.437035], [6.115779, 4.728335, 5.829325]]}, "relaxed_by_dft_angstrom": {"symbols": ["Ir", "Ir", "Ir", "Ir", "Ir", "Ir", "Ir", "Ir", "Ir", "Ir", "Ir", "Ir", "Ir", "Ir", "Ir", "Ir", "Ir", "Ir", "Ir", "Ir", "Ir", "Ir", "Ir", "Ir", "Ir", "Ir", "Ir", "Ir", "Ir", "Ir", "Ir", "Ir", "Ir", "Ir", "Ir", "Ir", "Ir", "Ir", "Ir", "Ir", "Ir", "Ir", "Ir", "Ir", "Ir", "Ir", "Ir", "Ir", "Ir", "Ir", "Ir", "Ir", "Ir", "Ir", "Ir", "Ir", "Ir", "Ir", "Ir", "Ir", "Ir", "Ir", "Ir", "Ir", "Ir", "Ir", "Ir", "Ir", "Ir", "Ir", "Ir", "Ir", "Ir", "Ir", "Ir", "Co", "Ir", "Ir", "Ir", "Ir", "Ir", "Ir", "Ir", "Ir", "Ir", "Ir", "Ir", "Ir", "Ir", "Ir", "Ir", "Ir", "Ir", "Ir", "Ir", "Ir"], "cell": [[8.154992, 0.0, 0.0], [0.0, 8.154992, 0.0], [0.0, 0.0, 21.099792]], "positions": [[0.678063, 7.542656, 16.394679], [2.037155, 1.568385, 17.005859], [0.678692, 3.916459, 17.563406], [2.037783, 6.134538, 18.249895], [0.67682, 0.247731, 18.917853], [2.034255, 2.52292, 19.519195], [0.676921, 4.770311, 20.159606], [2.03371, 7.023946, 20.813287], [0.669712, 1.158511, 0.353721], [2.04078, 3.409995, 0.990114], [0.669291, 5.679448, 1.629222], [2.016959, 7.938772, 2.229805], [0.667795, 2.038234, 2.89085], [2.041538, 4.276507, 3.571284], [0.651659, 6.63512, 4.117408], [2.034873, 0.634521, 4.739243], [2.040277, 3.473659, 15.30002], [0.67978, 5.65266, 14.677327], [2.038911, 7.99626, 14.129345], [0.679071, 2.060165, 13.444102], [2.038877, 4.326315, 12.774507], [0.679717, 6.603438, 12.166189], [2.039002, 0.697572, 11.534559], [0.679015, 2.944138, 10.879878], [2.038484, 5.246102, 10.249231], [0.678845, 7.493034, 9.595079], [2.039126, 1.58747, 8.964432], [0.679917, 3.864405, 8.35322], [2.040883, 6.130423, 7.68633], [0.676478, 0.194876, 7.002304], [2.039822, 2.53304, 6.455416], [0.67971, 4.716384, 5.827447], [3.397958, 7.542729, 16.39615], [4.758761, 1.568385, 17.005859], [3.397958, 3.900783, 17.582702], [4.758134, 6.134538, 18.249895], [3.397958, 0.24784, 18.920057], [4.761661, 2.52292, 19.519195], [3.397958, 4.777286, 20.159516], [4.762206, 7.023946, 20.813287], [3.397958, 1.178113, 0.346676], [4.755136, 3.409995, 0.990114], [3.397958, 5.668901, 1.625969], [4.778958, 7.938772, 2.229805], [3.397958, 2.049772, 2.894862], [4.754379, 4.276507, 3.571284], [3.397958, 6.606596, 4.127836], [4.761044, 0.634521, 4.739243], [4.75564, 3.473659, 15.30002], [3.397958, 5.653846, 14.676038], [4.757005, 7.99626, 14.129345], [3.397958, 2.060357, 13.446104], [4.757039, 4.326315, 12.774507], [3.397958, 6.602914, 12.165774], [4.756914, 0.697572, 11.534559], [3.397958, 2.943531, 10.88225], [4.757433, 5.246102, 10.249231], [3.397958, 7.492815, 9.595518], [4.756791, 1.58747, 8.964432], [3.397958, 3.863634, 8.355715], [4.755034, 6.130423, 7.68633], [3.397958, 0.194111, 7.004351], [4.756094, 2.53304, 6.455416], [3.397958, 4.714152, 5.837004], [6.117854, 7.542656, 16.394679], [7.475454, 1.573258, 17.011993], [6.117224, 3.916459, 17.563406], [7.475454, 6.135441, 18.25336], [6.119096, 0.247731, 18.917853], [7.475454, 2.522414, 19.525798], [6.118996, 4.770311, 20.159606], [7.475454, 7.028997, 20.825928], [6.126204, 1.158511, 0.353721], [7.475454, 3.40849, 0.994427], [6.126626, 5.679448, 1.629222], [7.475454, 7.929161, 2.212069], [6.128122, 2.038234, 2.89085], [7.475454, 4.276884, 3.570565], [6.144258, 6.63512, 4.117408], [7.475454, 0.641773, 4.70616], [7.475454, 3.473798, 15.299057], [6.116136, 5.65266, 14.677327], [7.475454, 7.994995, 14.127082], [6.116845, 2.060165, 13.444102], [7.475454, 4.326629, 12.773868], [6.1162, 6.603438, 12.166189], [7.475454, 0.69846, 11.535248], [6.116902, 2.944138, 10.879878], [7.475454, 5.246423, 10.246791], [6.117072, 7.493034, 9.595079], [7.475454, 1.586698, 8.959845], [6.116, 3.864405, 8.35322], [7.475454, 6.130097, 7.683602], [6.119438, 0.194876, 7.002304], [7.475454, 2.535659, 6.446232], [6.116207, 4.716384, 5.827447]]}}, {"cell": "Σ9(221) tilt boundary with one Co", "site": "in place of one Ir, 0.0 Å from site 2, with like sites only 2.72 Å apart, 10 neighbours at 2.51–2.76 Å and the next at 3.38, +2.0 µB", "energy_from_the_grain_eV": -0.067, "dft_version": "0.2.0", "k_mesh": [4, 4, 2], "energy_eV": -1140248.8181770565, "stress_GPa": [[2.4251, -0.0, -0.0], [-0.0, 0.8458, 0.1128], [-0.0, 0.1128, 0.1228]], "total_site_moment_bohr_magnetons": 2.33, "start_made_by": "relaxation in the learned potential PET-OMat", "start_angstrom": {"symbols": ["Ir", "Ir", "Ir", "Ir", "Ir", "Ir", "Ir", "Ir", "Ir", "Ir", "Ir", "Ir", "Ir", "Ir", "Ir", "Ir", "Ir", "Ir", "Ir", "Ir", "Ir", "Ir", "Ir", "Ir", "Ir", "Ir", "Ir", "Ir", "Ir", "Ir", "Ir", "Ir", "Ir", "Ir", "Ir", "Ir", "Ir", "Ir", "Ir", "Ir", "Ir", "Ir", "Ir", "Ir", "Ir", "Ir", "Ir", "Ir", "Ir", "Ir", "Ir", "Ir", "Ir", "Ir", "Ir", "Ir", "Ir", "Ir", "Ir", "Ir", "Ir", "Ir", "Ir", "Ir", "Ir", "Ir", "Ir", "Ir", "Ir", "Ir", "Ir", "Ir", "Ir", "Ir", "Ir", "Ir", "Ir", "Ir", "Ir", "Ir", "Ir", "Co", "Ir", "Ir", "Ir", "Ir", "Ir", "Ir", "Ir", "Ir", "Ir", "Ir", "Ir", "Ir", "Ir", "Ir"], "cell": [[8.154992, 0.0, 0.0], [0.0, 8.154992, 0.0], [0.0, 0.0, 21.099792]], "positions": [[0.673698, 7.528418, 16.388634], [2.038793, 1.554992, 16.984371], [0.673657, 3.889787, 17.557186], [2.038793, 6.117679, 18.238075], [0.67908, 0.235672, 18.899354], [2.038793, 2.50422, 19.509725], [0.679656, 4.756422, 20.142991], [2.038793, 7.006694, 20.793616], [0.679759, 1.151781, 0.330982], [2.038793, 3.400173, 0.982475], [0.67927, 5.652246, 1.612093], [2.038793, 7.927166, 2.223119], [0.679859, 2.041048, 2.892135], [2.038793, 4.26101, 3.576581], [0.679291, 6.606865, 4.123562], [2.038793, 0.631559, 4.75054], [2.038793, 3.489461, 15.300108], [0.666784, 5.659064, 14.670606], [2.038793, 8.008949, 14.140764], [0.673179, 2.078006, 13.458858], [2.038793, 4.329649, 12.787877], [0.675899, 6.615654, 12.180818], [2.038793, 0.713289, 11.553107], [0.677242, 2.960681, 10.89444], [2.038793, 5.258248, 10.260877], [0.680353, 7.50629, 9.608557], [2.038793, 1.60724, 8.986452], [0.678935, 3.873225, 8.365038], [2.038793, 6.13955, 7.699104], [0.68118, 0.207618, 7.021196], [2.038793, 2.541278, 6.461021], [0.680266, 4.723161, 5.84332], [3.403888, 7.528418, 16.388634], [4.759784, 1.559261, 16.975516], [3.40393, 3.889787, 17.557186], [4.759931, 6.118766, 18.231517], [3.398506, 0.235672, 18.899354], [4.756371, 2.501962, 19.511151], [3.39793, 4.756422, 20.142991], [4.758425, 7.007211, 20.791505], [3.397827, 1.151781, 0.330982], [4.757224, 3.399967, 0.982481], [3.398317, 5.652246, 1.612093], [4.757321, 7.927537, 2.221984], [3.397728, 2.041048, 2.892135], [4.757108, 4.259463, 3.577949], [3.398296, 6.606865, 4.123562], [4.757715, 0.631107, 4.750454], [4.79661, 3.531608, 15.30076], [3.410802, 5.659064, 14.670606], [4.76122, 8.000253, 14.134818], [3.404407, 2.078006, 13.458858], [4.77346, 4.356691, 12.792422], [3.401687, 6.615654, 12.180818], [4.760876, 0.710417, 11.548926], [3.400345, 2.960681, 10.89444], [4.759173, 5.261637, 10.260527], [3.397234, 7.50629, 9.608557], [4.756842, 1.602066, 8.974279], [3.398651, 3.873225, 8.365038], [4.756271, 6.138752, 7.697515], [3.396406, 0.207618, 7.021196], [4.757252, 2.54315, 6.456306], [3.39732, 4.723161, 5.84332], [6.116289, 7.501182, 16.351336], [7.472794, 1.559261, 16.975516], [6.116289, 3.891956, 17.571437], [7.472648, 6.118766, 18.231517], [6.116289, 0.23527, 18.883742], [7.476207, 2.501962, 19.511151], [6.116289, 4.756998, 20.145642], [7.474153, 7.007211, 20.791505], [6.116289, 1.150376, 0.32432], [7.475354, 3.399967, 0.982481], [6.116289, 5.652309, 1.61429], [7.475257, 7.927537, 2.221984], [6.116289, 2.039407, 2.889564], [7.47547, 4.259463, 3.577949], [6.116289, 6.607014, 4.12406], [7.474863, 0.631107, 4.750454], [7.435969, 3.531608, 15.30076], [6.116289, 5.677935, 14.629845], [7.471358, 8.000253, 14.134818], [6.116289, 2.087323, 13.450838], [7.459118, 4.356691, 12.792422], [6.116289, 6.60936, 12.197051], [7.471702, 0.710417, 11.548926], [6.116289, 2.958227, 10.894484], [7.473405, 5.261637, 10.260527], [6.116289, 7.508212, 9.60243], [7.475736, 1.602066, 8.974279], [6.116289, 3.873172, 8.36675], [7.476307, 6.138752, 7.697515], [6.116289, 0.207137, 7.025177], [7.475326, 2.54315, 6.456306], [6.116289, 4.723937, 5.843616]]}, "relaxed_by_dft_angstrom": {"symbols": ["Ir", "Ir", "Ir", "Ir", "Ir", "Ir", "Ir", "Ir", "Ir", "Ir", "Ir", "Ir", "Ir", "Ir", "Ir", "Ir", "Ir", "Ir", "Ir", "Ir", "Ir", "Ir", "Ir", "Ir", "Ir", "Ir", "Ir", "Ir", "Ir", "Ir", "Ir", "Ir", "Ir", "Ir", "Ir", "Ir", "Ir", "Ir", "Ir", "Ir", "Ir", "Ir", "Ir", "Ir", "Ir", "Ir", "Ir", "Ir", "Ir", "Ir", "Ir", "Ir", "Ir", "Ir", "Ir", "Ir", "Ir", "Ir", "Ir", "Ir", "Ir", "Ir", "Ir", "Ir", "Ir", "Ir", "Ir", "Ir", "Ir", "Ir", "Ir", "Ir", "Ir", "Ir", "Ir", "Ir", "Ir", "Ir", "Ir", "Ir", "Ir", "Co", "Ir", "Ir", "Ir", "Ir", "Ir", "Ir", "Ir", "Ir", "Ir", "Ir", "Ir", "Ir", "Ir", "Ir"], "cell": [[8.154992, 0.0, 0.0], [0.0, 8.154992, 0.0], [0.0, 0.0, 21.099792]], "positions": [[0.674181, 7.543186, 16.387255], [2.038793, 1.564377, 16.995685], [0.675257, 3.901397, 17.552876], [2.038793, 6.123408, 18.235411], [0.680718, 0.234722, 18.90737], [2.038793, 2.512066, 19.509978], [0.679362, 4.763796, 20.1427], [2.038793, 7.009133, 20.79629], [0.679925, 1.15834, 0.330498], [2.038793, 3.404189, 0.981284], [0.679126, 5.654484, 1.61373], [2.038793, 7.931802, 2.222398], [0.679737, 2.044096, 2.894001], [2.038793, 4.264616, 3.574715], [0.679151, 6.608122, 4.122157], [2.038793, 0.632091, 4.749066], [2.038793, 3.480467, 15.297323], [0.673209, 5.654363, 14.67754], [2.038793, 7.994968, 14.135432], [0.676734, 2.068568, 13.451395], [2.038793, 4.320925, 12.787845], [0.674312, 6.605866, 12.178047], [2.038793, 0.702046, 11.548727], [0.680636, 2.953621, 10.889836], [2.038793, 5.252009, 10.258701], [0.678565, 7.500713, 9.60692], [2.038793, 1.602978, 8.985267], [0.679426, 3.874115, 8.362666], [2.038793, 6.140872, 7.69589], [0.683195, 0.207978, 7.018507], [2.038793, 2.540694, 6.460533], [0.680764, 4.723685, 5.841425], [3.403405, 7.543186, 16.387255], [4.754757, 1.568523, 16.997866], [3.402329, 3.901397, 17.552876], [4.760992, 6.125136, 18.228186], [3.396868, 0.234722, 18.90737], [4.756182, 2.512717, 19.513937], [3.398224, 4.763796, 20.1427], [4.759824, 7.011303, 20.794931], [3.397661, 1.15834, 0.330498], [4.757327, 3.405122, 0.982817], [3.39846, 5.654484, 1.61373], [4.757349, 7.932931, 2.222298], [3.397849, 2.044096, 2.894001], [4.757449, 4.261465, 3.578283], [3.398436, 6.608122, 4.122157], [4.757298, 0.630864, 4.751294], [4.790374, 3.501237, 15.297722], [3.404377, 5.654363, 14.67754], [4.756679, 7.990122, 14.129147], [3.400852, 2.068568, 13.451395], [4.770466, 4.347719, 12.787927], [3.403274, 6.605866, 12.178047], [4.760692, 0.704724, 11.545382], [3.39695, 2.953621, 10.889836], [4.763309, 5.257932, 10.261443], [3.399021, 7.500713, 9.60692], [4.757534, 1.600145, 8.971699], [3.39816, 3.874115, 8.362666], [4.755324, 6.138353, 7.690895], [3.394391, 0.207978, 7.018507], [4.758342, 2.544835, 6.456337], [3.396822, 4.723685, 5.841425], [6.116289, 7.529303, 16.350141], [7.477822, 1.568523, 16.997866], [6.116289, 3.905225, 17.563655], [7.471586, 6.125136, 18.228186], [6.116289, 0.238377, 18.884504], [7.476396, 2.512717, 19.513937], [6.116289, 4.763451, 20.145073], [7.472755, 7.011303, 20.794931], [6.116289, 1.156167, 0.324491], [7.475251, 3.405122, 0.982817], [6.116289, 5.654143, 1.614835], [7.475229, 7.932931, 2.222298], [6.116289, 2.041721, 2.891787], [7.475129, 4.261465, 3.578283], [6.116289, 6.606937, 4.121326], [7.47528, 0.630864, 4.751294], [7.442204, 3.501237, 15.297722], [6.116289, 5.656777, 14.677269], [7.475899, 7.990122, 14.129147], [6.116289, 2.074695, 13.455635], [7.462112, 4.347719, 12.787927], [6.116289, 6.607968, 12.195974], [7.471886, 0.704724, 11.545382], [6.116289, 2.952384, 10.898731], [7.469269, 5.257932, 10.261443], [6.116289, 7.512669, 9.58737], [7.475045, 1.600145, 8.971699], [6.116289, 3.874189, 8.36902], [7.477254, 6.138353, 7.690895], [6.116289, 0.20715, 7.025747], [7.474236, 2.544835, 6.456337], [6.116289, 4.724387, 5.843879]]}}, {"cell": "Σ9(221) tilt boundary with one Co", "site": "in place of one Ir, 0.0 Å from site 4, with like sites only 2.72 Å apart, 11 neighbours at 2.68–2.72 Å and the next at 3.78, +2.0 µB", "energy_from_the_grain_eV": 0.084, "dft_version": "0.2.0", "k_mesh": [4, 4, 2], "energy_eV": -1140248.6672645786, "stress_GPa": [[2.3183, -0.0, -0.0], [-0.0, 0.8611, 0.0422], [-0.0, 0.0422, 0.1026]], "total_site_moment_bohr_magnetons": 2.34, "start_made_by": "relaxation in the learned potential PET-OMat", "start_angstrom": {"symbols": ["Ir", "Ir", "Ir", "Ir", "Ir", "Ir", "Ir", "Ir", "Ir", "Ir", "Ir", "Ir", "Ir", "Ir", "Ir", "Ir", "Ir", "Ir", "Ir", "Ir", "Ir", "Ir", "Ir", "Ir", "Ir", "Ir", "Ir", "Ir", "Co", "Ir", "Ir", "Ir", "Ir", "Ir", "Ir", "Ir", "Ir", "Ir", "Ir", "Ir", "Ir", "Ir", "Ir", "Ir", "Ir", "Ir", "Ir", "Ir", "Ir", "Ir", "Ir", "Ir", "Ir", "Ir", "Ir", "Ir", "Ir", "Ir", "Ir", "Ir", "Ir", "Ir", "Ir", "Ir", "Ir", "Ir", "Ir", "Ir", "Ir", "Ir", "Ir", "Ir", "Ir", "Ir", "Ir", "Ir", "Ir", "Ir", "Ir", "Ir", "Ir", "Ir", "Ir", "Ir", "Ir", "Ir", "Ir", "Ir", "Ir", "Ir", "Ir", "Ir", "Ir", "Ir", "Ir", "Ir"], "cell": [[8.154992, 0.0, 0.0], [0.0, 8.154992, 0.0], [0.0, 0.0, 21.099792]], "positions": [[0.679919, 7.552515, 16.387189], [2.038793, 1.577837, 17.010148], [0.67959, 3.920179, 17.558186], [2.038793, 6.141991, 18.243858], [0.679578, 0.252124, 18.912133], [2.038793, 2.528424, 19.521172], [0.679801, 4.779, 20.151829], [2.038793, 7.025639, 20.806147], [0.67981, 1.172423, 0.339267], [2.038793, 3.421592, 0.991392], [0.679974, 5.673007, 1.625235], [2.038793, 7.943217, 2.234216], [0.679958, 2.059432, 2.897967], [2.038793, 4.279583, 3.587272], [0.680413, 6.622482, 4.150194], [2.038793, 0.648928, 4.753209], [2.038793, 3.467562, 15.290398], [0.678466, 5.648854, 14.678805], [2.038793, 7.985777, 14.117581], [0.679396, 2.051903, 13.440462], [2.038793, 4.32081, 12.775449], [0.681516, 6.593581, 12.160415], [2.038793, 0.690127, 11.527726], [0.682623, 2.939028, 10.879191], [2.038793, 5.245533, 10.231871], [0.692894, 7.471996, 9.577095], [2.038793, 1.57359, 8.957511], [0.691196, 3.87476, 8.358657], [2.038793, 6.10819, 7.725491], [0.69528, 0.171497, 7.011464], [2.038793, 2.544744, 6.460031], [0.692983, 4.727132, 5.858415], [3.397667, 7.552515, 16.387189], [4.757291, 1.576757, 17.009804], [3.397996, 3.920179, 17.558186], [4.757351, 6.141618, 18.243759], [3.398008, 0.252124, 18.912133], [4.756956, 2.527936, 19.521518], [3.397785, 4.779, 20.151829], [4.75741, 7.024841, 20.806723], [3.397776, 1.172423, 0.339267], [4.757394, 3.421589, 0.992322], [3.397612, 5.673007, 1.625235], [4.756807, 7.94379, 2.231553], [3.397628, 2.059432, 2.897967], [4.750439, 4.280826, 3.58552], [3.397173, 6.622482, 4.150194], [4.757445, 0.645826, 4.748834], [4.75881, 3.465407, 15.291308], [3.39912, 5.648854, 14.678805], [4.756966, 7.987416, 14.120447], [3.39819, 2.051903, 13.440462], [4.757377, 4.321398, 12.770235], [3.39607, 6.593581, 12.160415], [4.751731, 0.686703, 11.524934], [3.394963, 2.939028, 10.879191], [4.754331, 5.244336, 10.240835], [3.384692, 7.471996, 9.577095], [4.7519, 1.583137, 8.958612], [3.38639, 3.87476, 8.358657], [4.75267, 6.122835, 7.694341], [3.382306, 0.171497, 7.011464], [4.750392, 2.536457, 6.457007], [3.384603, 4.727132, 5.858415], [6.116289, 7.552203, 16.386754], [7.475287, 1.576757, 17.009804], [6.116289, 3.920223, 17.558688], [7.475228, 6.141618, 18.243759], [6.116289, 0.251821, 18.912418], [7.475622, 2.527936, 19.521518], [6.116289, 4.778813, 20.152471], [7.475168, 7.024841, 20.806723], [6.116289, 1.172689, 0.338757], [7.475185, 3.421589, 0.992322], [6.116289, 5.668249, 1.628841], [7.475771, 7.94379, 2.231553], [6.116289, 2.059808, 2.898233], [7.482139, 4.280826, 3.58552], [6.116289, 6.618693, 4.142793], [7.475133, 0.645826, 4.748834], [7.473768, 3.465407, 15.291308], [6.116289, 5.648343, 14.676489], [7.475612, 7.987416, 14.120447], [6.116289, 2.048874, 13.426938], [7.475201, 4.321398, 12.770235], [6.116289, 6.595906, 12.16158], [7.480847, 0.686703, 11.524934], [6.116289, 2.937361, 10.87629], [7.478247, 5.244336, 10.240835], [6.116289, 7.499584, 9.589899], [7.480679, 1.583137, 8.958612], [6.116289, 3.857139, 8.355975], [7.479908, 6.122835, 7.694341], [6.116289, 0.185228, 7.006305], [7.482186, 2.536457, 6.457007], [6.116289, 4.702509, 5.84376]]}, "relaxed_by_dft_angstrom": {"symbols": ["Ir", "Ir", "Ir", "Ir", "Ir", "Ir", "Ir", "Ir", "Ir", "Ir", "Ir", "Ir", "Ir", "Ir", "Ir", "Ir", "Ir", "Ir", "Ir", "Ir", "Ir", "Ir", "Ir", "Ir", "Ir", "Ir", "Ir", "Ir", "Co", "Ir", "Ir", "Ir", "Ir", "Ir", "Ir", "Ir", "Ir", "Ir", "Ir", "Ir", "Ir", "Ir", "Ir", "Ir", "Ir", "Ir", "Ir", "Ir", "Ir", "Ir", "Ir", "Ir", "Ir", "Ir", "Ir", "Ir", "Ir", "Ir", "Ir", "Ir", "Ir", "Ir", "Ir", "Ir", "Ir", "Ir", "Ir", "Ir", "Ir", "Ir", "Ir", "Ir", "Ir", "Ir", "Ir", "Ir", "Ir", "Ir", "Ir", "Ir", "Ir", "Ir", "Ir", "Ir", "Ir", "Ir", "Ir", "Ir", "Ir", "Ir", "Ir", "Ir", "Ir", "Ir", "Ir", "Ir"], "cell": [[8.154992, 0.0, 0.0], [0.0, 8.154992, 0.0], [0.0, 0.0, 21.099792]], "positions": [[0.680519, 7.555047, 16.388015], [2.038793, 1.580034, 17.01441], [0.678868, 3.922018, 17.556713], [2.038793, 6.140195, 18.243193], [0.68001, 0.251596, 18.913236], [2.038793, 2.529289, 19.523096], [0.679697, 4.778248, 20.152892], [2.038793, 7.024944, 20.806481], [0.68016, 1.171714, 0.339101], [2.038793, 3.420658, 0.991961], [0.680751, 5.671533, 1.624331], [2.038793, 7.945996, 2.235883], [0.678983, 2.057057, 2.900823], [2.038793, 4.271511, 3.587509], [0.679953, 6.619457, 4.144203], [2.038793, 0.640454, 4.755157], [2.038793, 3.464985, 15.291795], [0.677545, 5.648053, 14.680674], [2.038793, 7.979906, 14.115242], [0.679468, 2.050411, 13.444035], [2.038793, 4.315807, 12.790017], [0.683921, 6.594071, 12.158239], [2.038793, 0.691257, 11.528038], [0.683738, 2.940381, 10.877827], [2.038793, 5.243541, 10.233115], [0.690606, 7.473226, 9.577166], [2.038793, 1.571793, 8.955598], [0.689807, 3.874306, 8.357397], [2.038793, 6.124689, 7.694347], [0.691348, 0.1882, 7.013659], [2.038793, 2.548299, 6.456266], [0.691407, 4.719399, 5.850821], [3.397067, 7.555047, 16.388015], [4.757045, 1.577359, 17.011401], [3.398718, 3.922018, 17.556713], [4.75621, 6.139718, 18.242933], [3.397576, 0.251596, 18.913236], [4.757315, 2.527984, 19.522874], [3.397889, 4.778248, 20.152892], [4.757705, 7.02376, 20.806794], [3.397426, 1.171714, 0.339101], [4.756703, 3.41984, 0.993076], [3.396835, 5.671533, 1.624331], [4.758345, 7.945579, 2.231709], [3.398603, 2.057057, 2.900823], [4.752145, 4.27974, 3.582574], [3.397633, 6.619457, 4.144203], [4.756235, 0.639971, 4.752606], [4.760517, 3.463813, 15.291296], [3.400041, 5.648053, 14.680674], [4.755999, 7.98545, 14.122832], [3.398118, 2.050411, 13.444035], [4.755751, 4.322981, 12.769277], [3.393665, 6.594071, 12.158239], [4.754543, 0.689901, 11.531658], [3.393848, 2.940381, 10.877827], [4.752692, 5.246549, 10.237339], [3.386981, 7.473226, 9.577166], [4.754583, 1.582843, 8.964675], [3.38778, 3.874306, 8.357397], [4.757323, 6.124793, 7.692289], [3.386238, 0.1882, 7.013659], [4.754083, 2.537395, 6.459312], [3.386179, 4.719399, 5.850821], [6.116289, 7.551219, 16.389317], [7.475533, 1.577359, 17.011401], [6.116289, 3.921012, 17.559149], [7.476368, 6.139718, 18.242933], [6.116289, 0.250396, 18.91364], [7.475264, 2.527984, 19.522874], [6.116289, 4.778522, 20.153293], [7.474873, 7.02376, 20.806794], [6.116289, 1.173394, 0.338214], [7.475875, 3.41984, 0.993076], [6.116289, 5.666159, 1.628491], [7.474233, 7.945579, 2.231709], [6.116289, 2.058732, 2.901791], [7.480433, 4.27974, 3.582574], [6.116289, 6.616359, 4.140606], [7.476343, 0.639971, 4.752606], [7.472061, 3.463813, 15.291296], [6.116289, 5.646685, 14.67544], [7.476579, 7.98545, 14.122832], [6.116289, 2.047789, 13.428764], [7.476828, 4.322981, 12.769277], [6.116289, 6.59721, 12.161567], [7.478035, 0.689901, 11.531658], [6.116289, 2.941913, 10.87717], [7.479886, 5.246549, 10.237339], [6.116289, 7.505115, 9.586496], [7.477995, 1.582843, 8.964675], [6.116289, 3.862533, 8.352162], [7.475255, 6.124793, 7.692289], [6.116289, 0.182876, 7.003746], [7.478495, 2.537395, 6.459312], [6.116289, 4.704496, 5.842664]]}}, {"cell": "clean Σ5(100) twist boundary", "k_mesh": [4, 4, 2], "energy_eV": -1194859.4701847893, "stress_GPa": [[1.1588, 0.0, -0.0], [0.0, 1.1588, -0.0], [-0.0, -0.0, -0.0754]], "total_site_moment_bohr_magnetons": 0.0, "start_made_by": "relaxation in the learned potential PET-OMat", "start_angstrom": {"symbols": ["Ir", "Ir", "Ir", "Ir", "Ir", "Ir", "Ir", "Ir", "Ir", "Ir", "Ir", "Ir", "Ir", "Ir", "Ir", "Ir", "Ir", "Ir", "Ir", "Ir", "Ir", "Ir", "Ir", "Ir", "Ir", "Ir", "Ir", "Ir", "Ir", "Ir", "Ir", "Ir", "Ir", "Ir", "Ir", "Ir", "Ir", "Ir", "Ir", "Ir", "Ir", "Ir", "Ir", "Ir", "Ir", "Ir", "Ir", "Ir", "Ir", "Ir", "Ir", "Ir", "Ir", "Ir", "Ir", "Ir", "Ir", "Ir", "Ir", "Ir", "Ir", "Ir", "Ir", "Ir", "Ir", "Ir", "Ir", "Ir", "Ir", "Ir", "Ir", "Ir", "Ir", "Ir", "Ir", "Ir", "Ir", "Ir", "Ir", "Ir", "Ir", "Ir", "Ir", "Ir", "Ir", "Ir", "Ir", "Ir", "Ir", "Ir", "Ir", "Ir", "Ir", "Ir", "Ir", "Ir", "Ir", "Ir", "Ir", "Ir"], "cell": [[8.154992, -2.718331, 0.0], [2.718331, 8.154992, 0.0], [0.0, 0.0, 19.742347]], "positions": [[7.869283, 2.595822, 15.988412], [2.447901, 2.577723, 15.988412], [2.449311, 5.312743, 15.67118], [10.605713, 5.329432, 15.988412], [7.902661, -0.125328, 15.988412], [9.24627, 3.935602, 17.812352], [3.807344, 3.971553, 17.812352], [6.508831, 1.234114, 17.812352], [1.090146, 1.235247, 17.849702], [9.263113, 1.236379, 17.812352], [10.581943, 5.308382, 0.010557], [7.881611, -0.101558, 0.010557], [7.890333, 2.572052, 0.010557], [2.471671, 2.598773, 0.010557], [2.449311, 5.312743, 0.010557], [1.090146, 1.235247, 1.913758], [9.263113, 1.236379, 1.951109], [9.24627, 3.935602, 1.951109], [3.807344, 3.971553, 1.951109], [6.508831, 1.234114, 1.951109], [2.447901, 2.577723, 3.775049], [2.449311, 5.312743, 4.09228], [5.169051, 2.611102, 3.775049], [7.902661, -0.125328, 3.775049], [7.869283, 2.595822, 3.775049], [8.715669, 2.313693, 13.646222], [2.73003, 3.424109, 13.646222], [10.323584, 4.483046, 13.646222], [7.056275, 0.1568, 13.646222], [1.090146, 1.235247, 13.963454], [2.449311, 5.312743, 11.784931], [4.635667, 3.695446, 11.822282], [6.784939, 2.062438, 11.822282], [8.987006, 0.408056, 11.822282], [8.417947, 4.211709, 11.822282], [7.087378, 0.163186, 9.88173], [1.090146, 1.235247, 9.88173], [8.684567, 2.307308, 9.88173], [2.736415, 3.393007, 9.88173], [10.317198, 4.514148, 9.88173], [8.987006, 0.408056, 7.941179], [2.981285, 1.493379, 7.941179], [2.449311, 5.312743, 7.978529], [4.635667, 3.695446, 7.941179], [6.784939, 2.062438, 7.941179], [2.73003, 3.424109, 6.117239], [10.323584, 4.483046, 6.117239], [7.056275, 0.1568, 6.117239], [1.090146, 1.235247, 5.800007], [8.715669, 2.313693, 6.117239], [2.432621, -0.122508, 15.988412], [7.884562, 5.296053, 15.988412], [5.167641, -0.123918, 15.67118], [5.169051, 2.611102, 15.988412], [5.184331, 5.311333, 15.988412], [3.809609, 1.217271, 17.812352], [6.525674, -1.465108, 17.812352], [3.7905, 6.670776, 17.812352], [6.526807, 3.953578, 17.849702], [6.544783, 6.673041, 17.812352], [5.145281, 2.590051, 0.010557], [5.163281, 5.335103, 0.010557], [2.453672, -0.146278, 0.010557], [7.908332, 5.317104, 0.010557], [5.167641, -0.123918, 0.010557], [6.526807, 3.953578, 1.913758], [6.544783, 6.673041, 1.951109], [3.809609, 1.217271, 1.951109], [6.525674, -1.465108, 1.951109], [3.7905, 6.670776, 1.951109], [7.884562, 5.296053, 3.775049], [5.167641, -0.123918, 4.09228], [10.605713, 5.329432, 3.775049], [5.184331, 5.311333, 3.775049], [2.432621, -0.122508, 3.775049], [3.279008, -0.404637, 13.646222], [8.166691, 6.14244, 13.646222], [4.886923, 1.764716, 13.646222], [4.337945, 5.593462, 13.646222], [6.526807, 3.953578, 13.963454], [5.167641, -0.123918, 11.784931], [7.353997, -1.741215, 11.822282], [4.066608, 7.499099, 11.822282], [6.268675, 5.844717, 11.822282], [2.981285, 1.493379, 11.822282], [4.369047, 5.599847, 9.88173], [6.526807, 3.953578, 9.88173], [3.247905, -0.411023, 9.88173], [8.173077, 6.111337, 9.88173], [4.880537, 1.795818, 9.88173], [6.268675, 5.844717, 7.941179], [8.417947, 4.211709, 7.941179], [5.167641, -0.123918, 7.978529], [7.353997, -1.741215, 7.941179], [4.066608, 7.499099, 7.941179], [8.166691, 6.14244, 6.117239], [4.886923, 1.764716, 6.117239], [4.337945, 5.593462, 6.117239], [6.526807, 3.953578, 5.800007], [3.279008, -0.404637, 6.117239]]}, "relaxed_by_dft_angstrom": {"symbols": ["Ir", "Ir", "Ir", "Ir", "Ir", "Ir", "Ir", "Ir", "Ir", "Ir", "Ir", "Ir", "Ir", "Ir", "Ir", "Ir", "Ir", "Ir", "Ir", "Ir", "Ir", "Ir", "Ir", "Ir", "Ir", "Ir", "Ir", "Ir", "Ir", "Ir", "Ir", "Ir", "Ir", "Ir", "Ir", "Ir", "Ir", "Ir", "Ir", "Ir", "Ir", "Ir", "Ir", "Ir", "Ir", "Ir", "Ir", "Ir", "Ir", "Ir", "Ir", "Ir", "Ir", "Ir", "Ir", "Ir", "Ir", "Ir", "Ir", "Ir", "Ir", "Ir", "Ir", "Ir", "Ir", "Ir", "Ir", "Ir", "Ir", "Ir", "Ir", "Ir", "Ir", "Ir", "Ir", "Ir", "Ir", "Ir", "Ir", "Ir", "Ir", "Ir", "Ir", "Ir", "Ir", "Ir", "Ir", "Ir", "Ir", "Ir", "Ir", "Ir", "Ir", "Ir", "Ir", "Ir", "Ir", "Ir", "Ir", "Ir"], "cell": [[8.154992, -2.718331, 0.0], [2.718331, 8.154992, 0.0], [0.0, 0.0, 19.742347]], "positions": [[7.865153, 2.603709, 15.983726], [2.440014, 2.573593, 15.983726], [2.449311, 5.312743, 15.682297], [10.6136, 5.333562, 15.983726], [7.906791, -0.133215, 15.983726], [9.245065, 3.939714, 17.816156], [3.808549, 3.967441, 17.816156], [6.512943, 1.235319, 17.816156], [1.090145, 1.235247, 17.852716], [9.259001, 1.235174, 17.816156], [10.582597, 5.306765, 0.010557], [7.879994, -0.102212, 0.010557], [7.89195, 2.572706, 0.010557], [2.471017, 2.60039, 0.010557], [2.449311, 5.312743, 0.010557], [1.090145, 1.235247, 1.910745], [9.259001, 1.235174, 1.947305], [9.245065, 3.939714, 1.947305], [3.808549, 3.967441, 1.947305], [6.512943, 1.235319, 1.947305], [2.440014, 2.573593, 3.779735], [2.449311, 5.312743, 4.081163], [5.176938, 2.615231, 3.779735], [7.906791, -0.133215, 3.779735], [7.865153, 2.603709, 3.779735], [8.723705, 2.317525, 13.650908], [2.726198, 3.432145, 13.650908], [10.327416, 4.47501, 13.650908], [7.04824, 0.152968, 13.650908], [1.090145, 1.235247, 13.952337], [2.449311, 5.312743, 11.781919], [4.632236, 3.692879, 11.818478], [6.787506, 2.059006, 11.818478], [8.984439, 0.411487, 11.818478], [8.421378, 4.214276, 11.818478], [7.088279, 0.161693, 9.88173], [1.090145, 1.235247, 9.88173], [8.683665, 2.308801, 9.88173], [2.734922, 3.392105, 9.88173], [10.318692, 4.51505, 9.88173], [8.984439, 0.411487, 7.944983], [2.984717, 1.495946, 7.944983], [2.449311, 5.312743, 7.981542], [4.632236, 3.692879, 7.944983], [6.787506, 2.059006, 7.944983], [2.726198, 3.432145, 6.112553], [10.327416, 4.47501, 6.112553], [7.04824, 0.152968, 6.112553], [1.090145, 1.235247, 5.811124], [8.723705, 2.317525, 6.112553], [2.428492, -0.114621, 15.983726], [7.876675, 5.291924, 15.983726], [5.167641, -0.123918, 15.682297], [5.176938, 2.615231, 15.983726], [5.188461, 5.303446, 15.983726], [3.808404, 1.221383, 17.816156], [6.526879, -1.46922, 17.816156], [3.794613, 6.671981, 17.816156], [6.526807, 3.953578, 17.852716], [6.540671, 6.671836, 17.816156], [5.145935, 2.588434, 0.010557], [5.161664, 5.334449, 0.010557], [2.455289, -0.145625, 0.010557], [7.907679, 5.318721, 0.010557], [5.167641, -0.123918, 0.010557], [6.526807, 3.953578, 1.910745], [6.540671, 6.671836, 1.947305], [3.808404, 1.221383, 1.947305], [6.526879, -1.46922, 1.947305], [3.794613, 6.671981, 1.947305], [7.876675, 5.291924, 3.779735], [5.167641, -0.123918, 4.081163], [10.6136, 5.333562, 3.779735], [5.188461, 5.303446, 3.779735], [2.428492, -0.114621, 3.779735], [3.287043, -0.400805, 13.650908], [8.162859, 6.150475, 13.650908], [4.890755, 1.75668, 13.650908], [4.329909, 5.58963, 13.650908], [6.526807, 3.953578, 13.952337], [5.167641, -0.123918, 11.781919], [7.350566, -1.743783, 11.818478], [4.069175, 7.495668, 11.818478], [6.266108, 5.848149, 11.818478], [2.984717, 1.495946, 11.818478], [4.369949, 5.598354, 9.88173], [6.526807, 3.953578, 9.88173], [3.247004, -0.40953, 9.88173], [8.171584, 6.110436, 9.88173], [4.88203, 1.796719, 9.88173], [6.266108, 5.848149, 7.944983], [8.421378, 4.214276, 7.944983], [5.167641, -0.123918, 7.981542], [7.350566, -1.743783, 7.944983], [4.069175, 7.495668, 7.944983], [8.162859, 6.150475, 6.112553], [4.890755, 1.75668, 6.112553], [4.329909, 5.58963, 6.112553], [6.526807, 3.953578, 5.811124], [3.287043, -0.400805, 6.112553]]}}, {"cell": "Σ5(100) twist boundary with one Co", "site": "in place of one Ir, 0.0 Å from site 1, with like sites only 2.50 Å apart, 10 neighbours at 2.45–2.76 Å and the next at 3.50, +2.0 µB", "energy_from_the_grain_eV": -0.084, "dft_version": "0.2.0", "k_mesh": [4, 4, 2], "energy_eV": -1188042.2728870013, "stress_GPa": [[1.7076, 0.0571, -0.1402], [0.0571, 1.7587, 0.1519], [-0.1402, 0.1519, 0.8891]], "total_site_moment_bohr_magnetons": 2.67, "start_made_by": "relaxation in the learned potential PET-OMat", "start_angstrom": {"symbols": ["Ir", "Ir", "Ir", "Ir", "Ir", "Ir", "Ir", "Ir", "Ir", "Ir", "Ir", "Ir", "Ir", "Ir", "Ir", "Ir", "Ir", "Ir", "Ir", "Ir", "Ir", "Ir", "Ir", "Ir", "Ir", "Ir", "Ir", "Ir", "Ir", "Ir", "Ir", "Ir", "Ir", "Ir", "Ir", "Ir", "Ir", "Ir", "Ir", "Ir", "Ir", "Ir", "Ir", "Ir", "Ir", "Ir", "Ir", "Co", "Ir", "Ir", "Ir", "Ir", "Ir", "Ir", "Ir", "Ir", "Ir", "Ir", "Ir", "Ir", "Ir", "Ir", "Ir", "Ir", "Ir", "Ir", "Ir", "Ir", "Ir", "Ir", "Ir", "Ir", "Ir", "Ir", "Ir", "Ir", "Ir", "Ir", "Ir", "Ir", "Ir", "Ir", "Ir", "Ir", "Ir", "Ir", "Ir", "Ir", "Ir", "Ir", "Ir", "Ir", "Ir", "Ir", "Ir", "Ir", "Ir", "Ir", "Ir", "Ir"], "cell": [[8.154992, -2.718331, 0.0], [2.718331, 8.154992, 0.0], [0.0, 0.0, 19.742347]], "positions": [[7.86593, 2.613786, 15.989214], [2.438285, 2.582766, 15.989606], [2.44902, 5.318454, 15.681901], [10.611074, 5.340656, 15.986787], [7.906173, -0.124074, 15.987905], [9.243127, 3.950194, 17.825584], [3.80829, 3.976113, 17.825688], [6.512823, 1.245486, 17.823428], [1.087182, 1.245417, 17.859346], [9.257785, 1.244298, 17.824402], [10.581183, 5.318936, 0.021684], [7.876776, -0.091651, 0.023278], [7.890014, 2.583638, 0.02069], [2.46815, 2.611033, 0.0214], [2.444318, 5.32229, 0.023536], [1.079795, 1.254333, 1.931477], [9.25008, 1.242509, 1.967405], [9.242856, 3.952047, 1.959487], [3.806353, 3.975953, 1.959938], [6.512968, 1.242399, 1.967944], [2.434114, 2.579601, 3.792083], [2.450019, 5.323427, 4.076277], [5.177815, 2.619275, 3.791044], [7.901869, -0.110542, 3.855927], [7.860599, 2.617714, 3.78951], [8.724788, 2.316385, 13.653072], [2.727995, 3.430132, 13.649937], [10.333449, 4.473603, 13.650948], [7.049977, 0.149743, 13.651187], [1.092011, 1.235183, 13.954635], [2.449797, 5.314509, 11.77606], [4.626424, 3.686966, 11.810269], [6.789486, 2.054585, 11.816184], [8.985941, 0.409928, 11.816114], [8.425149, 4.211158, 11.81872], [7.0925, 0.155856, 9.871048], [1.094528, 1.230919, 9.878176], [8.684656, 2.302451, 9.876604], [2.733696, 3.385572, 9.873891], [10.322652, 4.508587, 9.879595], [8.96771, 0.399307, 7.925834], [2.991349, 1.49037, 7.940887], [2.447079, 5.308275, 7.980051], [4.639917, 3.684195, 7.943796], [6.794916, 2.034642, 7.930355], [2.730276, 3.424392, 6.121203], [10.32314, 4.467724, 6.117356], [7.036865, 0.145047, 6.140515], [1.060843, 1.244314, 5.843235], [8.719015, 2.284409, 6.102145], [2.428721, -0.105957, 15.989528], [7.874296, 5.302369, 15.990912], [5.166011, -0.11751, 15.683488], [5.175363, 2.623207, 15.987142], [5.186865, 5.312695, 15.988818], [3.806281, 1.23204, 17.825414], [6.524802, -1.459506, 17.823452], [3.792176, 6.681587, 17.824245], [6.525554, 3.965021, 17.861608], [6.537058, 6.68336, 17.826356], [5.14616, 2.599249, 0.020578], [5.158298, 5.347929, 0.022026], [2.447641, -0.129908, 0.026233], [7.907901, 5.332299, 0.023379], [5.165847, -0.11143, 0.021284], [6.525701, 3.964649, 1.921761], [6.537704, 6.685452, 1.955724], [3.80385, 1.235202, 1.958136], [6.528024, -1.44515, 1.973338], [3.788306, 6.684259, 1.96112], [7.874506, 5.309654, 3.786383], [5.196381, -0.112428, 4.106113], [10.610293, 5.356075, 3.797775], [5.190609, 5.313526, 3.787284], [2.427142, -0.103757, 3.786883], [3.288184, -0.404104, 13.65227], [8.165354, 6.146288, 13.650821], [4.893652, 1.755261, 13.65121], [4.332629, 5.584679, 13.648167], [6.527291, 3.953122, 13.955808], [5.17058, -0.129514, 11.7795], [7.354938, -1.746783, 11.816154], [4.078414, 7.491319, 11.812135], [6.269706, 5.837714, 11.814024], [2.987826, 1.492099, 11.819141], [4.374908, 5.594664, 9.877384], [6.532875, 3.949145, 9.878912], [3.255098, -0.413008, 9.873617], [8.179514, 6.105647, 9.87443], [4.887536, 1.790613, 9.875934], [6.27714, 5.843555, 7.940769], [8.423086, 4.205341, 7.936399], [5.196082, -0.125107, 7.968451], [7.356104, -1.73176, 7.922431], [4.072883, 7.496418, 7.941438], [8.179039, 6.172268, 6.112827], [4.910779, 1.740428, 6.111698], [4.330897, 5.586266, 6.117365], [6.533665, 3.95195, 5.829113], [3.298041, -0.400334, 6.109189]]}, "relaxed_by_dft_angstrom": {"symbols": ["Ir", "Ir", "Ir", "Ir", "Ir", "Ir", "Ir", "Ir", "Ir", "Ir", "Ir", "Ir", "Ir", "Ir", "Ir", "Ir", "Ir", "Ir", "Ir", "Ir", "Ir", "Ir", "Ir", "Ir", "Ir", "Ir", "Ir", "Ir", "Ir", "Ir", "Ir", "Ir", "Ir", "Ir", "Ir", "Ir", "Ir", "Ir", "Ir", "Ir", "Ir", "Ir", "Ir", "Ir", "Ir", "Ir", "Ir", "Co", "Ir", "Ir", "Ir", "Ir", "Ir", "Ir", "Ir", "Ir", "Ir", "Ir", "Ir", "Ir", "Ir", "Ir", "Ir", "Ir", "Ir", "Ir", "Ir", "Ir", "Ir", "Ir", "Ir", "Ir", "Ir", "Ir", "Ir", "Ir", "Ir", "Ir", "Ir", "Ir", "Ir", "Ir", "Ir", "Ir", "Ir", "Ir", "Ir", "Ir", "Ir", "Ir", "Ir", "Ir", "Ir", "Ir", "Ir", "Ir", "Ir", "Ir", "Ir", "Ir"], "cell": [[8.154992, -2.718331, 0.0], [2.718331, 8.154992, 0.0], [0.0, 0.0, 19.742347]], "positions": [[7.864404, 2.615246, 15.98846], [2.437392, 2.583828, 15.990469], [2.448874, 5.318014, 15.682864], [10.609638, 5.341152, 15.987353], [7.902632, -0.12193, 15.988365], [9.240914, 3.950435, 17.824599], [3.805132, 3.978788, 17.823917], [6.511056, 1.246622, 17.824194], [1.085288, 1.247143, 17.858389], [9.255796, 1.245586, 17.823704], [10.578949, 5.320368, 0.020718], [7.874805, -0.091616, 0.022825], [7.888584, 2.583277, 0.02032], [2.465384, 2.611301, 0.021325], [2.442285, 5.322846, 0.0228], [1.07966, 1.253561, 1.931756], [9.251597, 1.244505, 1.96587], [9.240464, 3.953121, 1.958176], [3.805208, 3.978122, 1.958255], [6.508078, 1.243434, 1.965128], [2.435635, 2.580602, 3.793458], [2.450987, 5.321963, 4.074296], [5.1769, 2.619438, 3.790956], [7.900348, -0.110542, 3.846496], [7.857493, 2.615077, 3.789502], [8.726173, 2.316442, 13.653837], [2.731602, 3.42757, 13.650088], [10.33568, 4.47264, 13.653137], [7.054138, 0.149783, 13.649696], [1.096993, 1.234633, 13.954178], [2.452845, 5.313512, 11.777876], [4.630862, 3.686272, 11.81199], [6.792266, 2.055635, 11.814905], [8.987745, 0.409309, 11.815383], [8.428442, 4.211465, 11.820377], [7.093895, 0.155728, 9.870925], [1.094975, 1.230603, 9.876545], [8.686118, 2.301343, 9.878048], [2.742934, 3.384328, 9.878292], [10.324721, 4.501856, 9.88569], [8.975231, 0.402046, 7.929373], [2.992234, 1.487196, 7.937827], [2.4491, 5.309118, 7.983984], [4.641762, 3.684522, 7.943422], [6.792991, 2.041073, 7.930521], [2.727058, 3.428594, 6.12029], [10.331713, 4.470759, 6.119927], [7.029661, 0.146475, 6.124494], [1.071245, 1.235212, 5.854869], [8.731465, 2.29445, 6.1008], [2.42629, -0.105585, 15.988695], [7.873026, 5.304779, 15.992523], [5.165413, -0.116401, 15.683084], [5.173788, 2.623704, 15.987592], [5.183416, 5.31541, 15.99016], [3.804384, 1.232057, 17.823273], [6.52233, -1.458721, 17.823945], [3.790396, 6.682955, 17.824151], [6.523806, 3.966306, 17.86129], [6.535216, 6.684517, 17.826908], [5.141816, 2.599927, 0.018443], [5.154564, 5.348128, 0.022466], [2.445811, -0.130704, 0.023757], [7.905233, 5.332713, 0.022389], [5.163889, -0.110586, 0.021038], [6.52386, 3.963462, 1.919146], [6.533993, 6.68544, 1.954756], [3.800722, 1.23501, 1.957496], [6.522616, -1.444441, 1.973828], [3.784416, 6.686488, 1.962709], [7.868373, 5.307434, 3.78233], [5.179394, -0.115832, 4.092905], [10.602034, 5.355207, 3.797492], [5.187207, 5.314302, 3.788068], [2.421201, -0.101197, 3.789154], [3.291411, -0.403788, 13.654549], [8.167839, 6.144698, 13.652606], [4.895096, 1.756495, 13.651013], [4.335781, 5.584559, 13.648897], [6.527736, 3.953927, 13.958979], [5.174129, -0.129098, 11.780071], [7.357624, -1.747954, 11.816522], [4.080386, 7.492328, 11.814546], [6.272019, 5.837349, 11.81651], [2.991321, 1.492075, 11.818812], [4.37934, 5.595975, 9.881021], [6.536044, 3.954609, 9.882349], [3.25286, -0.412961, 9.878521], [8.182939, 6.106384, 9.875257], [4.891193, 1.789749, 9.874178], [6.283861, 5.840581, 7.941025], [8.426495, 4.2023, 7.935891], [5.194326, -0.129032, 7.971477], [7.360759, -1.731879, 7.920879], [4.074865, 7.49966, 7.94334], [8.179807, 6.164054, 6.110488], [4.902542, 1.742957, 6.111097], [4.334195, 5.584829, 6.120796], [6.531415, 3.937809, 5.832616], [3.305939, -0.409495, 6.105817]]}}, {"cell": "Σ5(100) twist boundary with one Co", "site": "in place of one Ir, 0.0 Å from site 3, with like sites only 2.70 Å apart, 12 neighbours at 2.62–2.84 Å and the next at 3.79, +2.1 µB", "energy_from_the_grain_eV": -0.053, "dft_version": "0.2.0", "k_mesh": [4, 4, 2], "energy_eV": -1188042.246146889, "stress_GPa": [[1.7693, 0.0025, 0.1238], [0.0025, 1.7209, -0.0721], [0.1238, -0.0721, 0.6075]], "total_site_moment_bohr_magnetons": 3.09, "start_made_by": "relaxation in the learned potential PET-OMat", "start_angstrom": {"symbols": ["Ir", "Ir", "Ir", "Ir", "Ir", "Ir", "Ir", "Ir", "Ir", "Ir", "Ir", "Ir", "Ir", "Ir", "Ir", "Ir", "Ir", "Ir", "Ir", "Ir", "Ir", "Ir", "Ir", "Ir", "Ir", "Ir", "Ir", "Ir", "Ir", "Ir", "Ir", "Ir", "Co", "Ir", "Ir", "Ir", "Ir", "Ir", "Ir", "Ir", "Ir", "Ir", "Ir", "Ir", "Ir", "Ir", "Ir", "Ir", "Ir", "Ir", "Ir", "Ir", "Ir", "Ir", "Ir", "Ir", "Ir", "Ir", "Ir", "Ir", "Ir", "Ir", "Ir", "Ir", "Ir", "Ir", "Ir", "Ir", "Ir", "Ir", "Ir", "Ir", "Ir", "Ir", "Ir", "Ir", "Ir", "Ir", "Ir", "Ir", "Ir", "Ir", "Ir", "Ir", "Ir", "Ir", "Ir", "Ir", "Ir", "Ir", "Ir", "Ir", "Ir", "Ir", "Ir", "Ir", "Ir", "Ir", "Ir", "Ir"], "cell": [[8.154992, -2.718331, 0.0], [2.718331, 8.154992, 0.0], [0.0, 0.0, 19.742347]], "positions": [[7.860281, 2.605228, 15.977582], [2.43312, 2.576498, 15.98388], [2.435294, 5.315303, 15.673317], [10.608899, 5.336405, 15.983136], [7.900177, -0.130054, 15.975072], [9.240691, 3.940023, 17.816193], [3.805087, 3.966976, 17.815706], [6.507272, 1.236992, 17.813349], [1.085112, 1.236975, 17.852259], [9.252269, 1.23547, 17.814769], [10.579959, 5.307582, 0.013202], [7.876436, -0.100702, 0.012925], [7.888885, 2.574527, 0.012923], [2.467648, 2.601549, 0.012947], [2.445915, 5.313407, 0.012639], [1.087853, 1.236214, 1.916219], [9.256533, 1.236263, 1.951321], [9.242806, 3.941205, 1.952206], [3.806883, 3.968986, 1.951215], [6.510865, 1.237154, 1.952461], [2.438814, 2.576858, 3.786457], [2.449325, 5.317274, 4.090461], [5.175399, 2.616972, 3.786699], [7.906678, -0.132215, 3.785926], [7.865491, 2.605289, 3.787057], [8.694092, 2.321439, 13.629182], [2.733586, 3.43663, 13.655372], [10.325058, 4.480836, 13.651222], [7.055799, 0.193823, 13.629262], [1.096968, 1.242186, 13.95146], [2.440547, 5.314982, 11.791919], [4.661156, 3.691563, 11.828582], [6.790805, 2.057615, 11.809902], [8.974527, 0.420253, 11.82217], [8.40886, 4.19758, 11.825859], [7.091551, 0.177772, 9.9], [1.096458, 1.242684, 9.889719], [8.677789, 2.309063, 9.898146], [2.745007, 3.396947, 9.891846], [10.319695, 4.520672, 9.89205], [8.988908, 0.415351, 7.955687], [2.994204, 1.501307, 7.960265], [2.449466, 5.315735, 7.99641], [4.637075, 3.694814, 7.955303], [6.792691, 2.062615, 7.962545], [2.729866, 3.435835, 6.120563], [10.330351, 4.485112, 6.126339], [7.053367, 0.15671, 6.122482], [1.09875, 1.239039, 5.820961], [8.726014, 2.323823, 6.12169], [2.427338, -0.113531, 15.984595], [7.873525, 5.296375, 15.985383], [5.168068, -0.122065, 15.680898], [5.171095, 2.613559, 15.972521], [5.186068, 5.30519, 15.985013], [3.804101, 1.225368, 17.816445], [6.524609, -1.466319, 17.816981], [3.790299, 6.671205, 17.813916], [6.521635, 3.952539, 17.849837], [6.536562, 6.673171, 17.819306], [5.143734, 2.59028, 0.013396], [5.159512, 5.336088, 0.0126], [2.451342, -0.14385, 0.012606], [7.904463, 5.31907, 0.012433], [5.164641, -0.121957, 0.013759], [6.524898, 3.954989, 1.916109], [6.537884, 6.673016, 1.951221], [3.805148, 1.223109, 1.952086], [6.52476, -1.46778, 1.952105], [3.792975, 6.6736, 1.952318], [7.875334, 5.295037, 3.786762], [5.168438, -0.120717, 4.090429], [10.612897, 5.334869, 3.787248], [5.186682, 5.304721, 3.786656], [2.429504, -0.113715, 3.788115], [3.299282, -0.3904, 13.655259], [8.167438, 6.161192, 13.655119], [4.933488, 1.773874, 13.619587], [4.330111, 5.594672, 13.654533], [6.527349, 3.954734, 13.943601], [5.180903, -0.104781, 11.784765], [7.349854, -1.728913, 11.828296], [4.072176, 7.504447, 11.827313], [6.275601, 5.848954, 11.826112], [3.001285, 1.506245, 11.827802], [4.373397, 5.600961, 9.893202], [6.532989, 3.944685, 9.904948], [3.253074, -0.407438, 9.891418], [8.175752, 6.114265, 9.890358], [4.903091, 1.802033, 9.903945], [6.270889, 5.847344, 7.961163], [8.423584, 4.217021, 7.956854], [5.173272, -0.118813, 7.993433], [7.353797, -1.739561, 7.957518], [4.073725, 7.501012, 7.954792], [8.164638, 6.154348, 6.121231], [4.895776, 1.759249, 6.123489], [4.32872, 5.593259, 6.125141], [6.52549, 3.957932, 5.819098], [3.291016, -0.401745, 6.124963]]}, "relaxed_by_dft_angstrom": {"symbols": ["Ir", "Ir", "Ir", "Ir", "Ir", "Ir", "Ir", "Ir", "Ir", "Ir", "Ir", "Ir", "Ir", "Ir", "Ir", "Ir", "Ir", "Ir", "Ir", "Ir", "Ir", "Ir", "Ir", "Ir", "Ir", "Ir", "Ir", "Ir", "Ir", "Ir", "Ir", "Ir", "Co", "Ir", "Ir", "Ir", "Ir", "Ir", "Ir", "Ir", "Ir", "Ir", "Ir", "Ir", "Ir", "Ir", "Ir", "Ir", "Ir", "Ir", "Ir", "Ir", "Ir", "Ir", "Ir", "Ir", "Ir", "Ir", "Ir", "Ir", "Ir", "Ir", "Ir", "Ir", "Ir", "Ir", "Ir", "Ir", "Ir", "Ir", "Ir", "Ir", "Ir", "Ir", "Ir", "Ir", "Ir", "Ir", "Ir", "Ir", "Ir", "Ir", "Ir", "Ir", "Ir", "Ir", "Ir", "Ir", "Ir", "Ir", "Ir", "Ir", "Ir", "Ir", "Ir", "Ir", "Ir", "Ir", "Ir", "Ir"], "cell": [[8.154992, -2.718331, 0.0], [2.718331, 8.154992, 0.0], [0.0, 0.0, 19.742347]], "positions": [[7.858482, 2.607865, 15.978561], [2.433081, 2.577741, 15.986351], [2.439785, 5.317841, 15.680268], [10.604395, 5.339293, 15.983586], [7.898554, -0.12465, 15.980956], [9.238388, 3.940549, 17.814856], [3.801925, 3.969191, 17.816856], [6.502707, 1.237658, 17.814135], [1.081989, 1.237507, 17.852129], [9.249639, 1.235729, 17.816025], [10.577042, 5.307024, 0.012537], [7.873955, -0.099537, 0.013541], [7.885379, 2.575666, 0.01302], [2.464415, 2.601723, 0.013136], [2.441935, 5.313612, 0.012661], [1.08405, 1.236008, 1.915428], [9.254055, 1.236468, 1.951977], [9.240138, 3.941516, 1.952002], [3.803276, 3.96886, 1.951433], [6.508114, 1.237673, 1.95282], [2.435685, 2.577086, 3.784707], [2.447984, 5.317038, 4.087603], [5.171328, 2.615795, 3.78661], [7.902123, -0.131471, 3.785087], [7.862088, 2.60548, 3.788108], [8.711063, 2.322351, 13.639235], [2.734, 3.435136, 13.65622], [10.328112, 4.483813, 13.649531], [7.061871, 0.182152, 13.636071], [1.097118, 1.243243, 13.951028], [2.438931, 5.318107, 11.790387], [4.660894, 3.689048, 11.832987], [6.787524, 2.073081, 11.829338], [8.977614, 0.421938, 11.825642], [8.416143, 4.197068, 11.825278], [7.094648, 0.176913, 9.895209], [1.099874, 1.244278, 9.887531], [8.685781, 2.308813, 9.888014], [2.749397, 3.395865, 9.891106], [10.318259, 4.522667, 9.890471], [8.989927, 0.415074, 7.955365], [2.991408, 1.503075, 7.955727], [2.460442, 5.313875, 7.990611], [4.641863, 3.694858, 7.952901], [6.796513, 2.06146, 7.962967], [2.732952, 3.433531, 6.117661], [10.334296, 4.487855, 6.126258], [7.058201, 0.155214, 6.122498], [1.103879, 1.23575, 5.819622], [8.731144, 2.324893, 6.120672], [2.423383, -0.111775, 15.982051], [7.870395, 5.298811, 15.988102], [5.164839, -0.120378, 15.685125], [5.168156, 2.619719, 15.975742], [5.182866, 5.309633, 15.987414], [3.801851, 1.224855, 17.816053], [6.521768, -1.465071, 17.817959], [3.785965, 6.673063, 17.814185], [6.51976, 3.955259, 17.851862], [6.535607, 6.675367, 17.819339], [5.139632, 2.590511, 0.01259], [5.156037, 5.337315, 0.011956], [2.448858, -0.142979, 0.011866], [7.901444, 5.319648, 0.01294], [5.161823, -0.12094, 0.014017], [6.521468, 3.955615, 1.915988], [6.535819, 6.673638, 1.950489], [3.80336, 1.223134, 1.952368], [6.522227, -1.467297, 1.952156], [3.789221, 6.673214, 1.95144], [7.871321, 5.294574, 3.785097], [5.165518, -0.12314, 4.090573], [10.609399, 5.333584, 3.786362], [5.181678, 5.305218, 3.783657], [2.42612, -0.115056, 3.787059], [3.298654, -0.397245, 13.654657], [8.17203, 6.15713, 13.657743], [4.918861, 1.761892, 13.632567], [4.329589, 5.59304, 13.654938], [6.527675, 3.954564, 13.942896], [5.185293, -0.109675, 11.786003], [7.359106, -1.721245, 11.826864], [4.07453, 7.503079, 11.825401], [6.276078, 5.833196, 11.828757], [3.010224, 1.499935, 11.824387], [4.375487, 5.599101, 9.893543], [6.53571, 3.947794, 9.895526], [3.257504, -0.412454, 9.890956], [8.177816, 6.111492, 9.89006], [4.901407, 1.796667, 9.897428], [6.274476, 5.853776, 7.955355], [8.424864, 4.216562, 7.952888], [5.175599, -0.117371, 7.992125], [7.355901, -1.745796, 7.953044], [4.078329, 7.500679, 7.954838], [8.170386, 6.155141, 6.117447], [4.897203, 1.75917, 6.123002], [4.333551, 5.595888, 6.124212], [6.527771, 3.959269, 5.824406], [3.293565, -0.401442, 6.12338]]}}, {"cell": "Σ5(100) twist boundary with one Co", "site": "in place of one Ir, 0.0 Å from site 4, 12 neighbours at 2.69–2.70 Å and the next at 3.82, +2.0 µB", "energy_from_the_grain_eV": 0.076, "dft_version": "0.2.0", "k_mesh": [4, 4, 2], "energy_eV": -1188042.1168016952, "stress_GPa": [[1.784, 0.0, -0.0], [0.0, 1.784, -0.0], [-0.0, -0.0, 0.6229]], "total_site_moment_bohr_magnetons": 2.08, "start_made_by": "relaxation in the learned potential PET-OMat", "start_angstrom": {"symbols": ["Ir", "Ir", "Ir", "Ir", "Ir", "Ir", "Ir", "Ir", "Ir", "Ir", "Ir", "Ir", "Ir", "Ir", "Ir", "Ir", "Ir", "Ir", "Ir", "Ir", "Ir", "Ir", "Ir", "Ir", "Ir", "Ir", "Ir", "Ir", "Ir", "Ir", "Ir", "Ir", "Ir", "Ir", "Ir", "Ir", "Ir", "Ir", "Ir", "Ir", "Ir", "Ir", "Ir", "Ir", "Ir", "Ir", "Ir", "Ir", "Ir", "Ir", "Ir", "Ir", "Ir", "Ir", "Ir", "Ir", "Ir", "Ir", "Ir", "Ir", "Ir", "Ir", "Ir", "Ir", "Co", "Ir", "Ir", "Ir", "Ir", "Ir", "Ir", "Ir", "Ir", "Ir", "Ir", "Ir", "Ir", "Ir", "Ir", "Ir", "Ir", "Ir", "Ir", "Ir", "Ir", "Ir", "Ir", "Ir", "Ir", "Ir", "Ir", "Ir", "Ir", "Ir", "Ir", "Ir", "Ir", "Ir", "Ir", "Ir"], "cell": [[8.154992, -2.718331, 0.0], [2.718331, 8.154992, 0.0], [0.0, 0.0, 19.742347]], "positions": [[7.859211, 2.596343, 15.998825], [2.451566, 2.570403, 15.998825], [2.450028, 5.316212, 15.689398], [10.603482, 5.34369, 15.998825], [7.909812, -0.130751, 15.9943], [9.242747, 3.943561, 17.823279], [3.812302, 3.970531, 17.823279], [6.50033, 1.228138, 17.839305], [1.090863, 1.238716, 17.861975], [9.25934, 1.235607, 17.823279], [10.584562, 5.31721, 0.015299], [7.855547, -0.091266, 0.015299], [7.885691, 2.577421, 0.015299], [2.470488, 2.596883, 0.015299], [2.450028, 5.316212, 0.015299], [1.090863, 1.238716, 1.910971], [9.25934, 1.235607, 1.949666], [9.242747, 3.943561, 1.949666], [3.812302, 3.970531, 1.949666], [6.50033, 1.228138, 1.93364], [2.451566, 2.570403, 3.77412], [2.450028, 5.316212, 4.083546], [5.17866, 2.621002, 3.778645], [7.909812, -0.130751, 3.778645], [7.859211, 2.596343, 3.77412], [8.723385, 2.324012, 13.662137], [2.723897, 3.434577, 13.662137], [10.331151, 4.479516, 13.662137], [7.048183, 0.156748, 13.660757], [1.090863, 1.238716, 13.961059], [2.450028, 5.316212, 11.789634], [4.631634, 3.695648, 11.826024], [6.788111, 2.062679, 11.825976], [8.984456, 0.416275, 11.826024], [8.423415, 4.218445, 11.826024], [7.088603, 0.165747, 9.886472], [1.090863, 1.238716, 9.886472], [8.684314, 2.313248, 9.886472], [2.734661, 3.395506, 9.886472], [10.320388, 4.518587, 9.886472], [8.984456, 0.416275, 7.946921], [2.98523, 1.499303, 7.946969], [2.450028, 5.316212, 7.983311], [4.631634, 3.695648, 7.946921], [6.788111, 2.062679, 7.946969], [2.723897, 3.434577, 6.110809], [10.331151, 4.479516, 6.110809], [7.048183, 0.156748, 6.112189], [1.090863, 1.238716, 5.811886], [8.723385, 2.324012, 6.110809], [2.426907, -0.110147, 15.9943], [7.876387, 5.293089, 15.9943], [5.168359, -0.12045, 15.709606], [5.17866, 2.621002, 15.9943], [5.195837, 5.31775, 15.998825], [3.819771, 1.211522, 17.839305], [6.516946, -1.452421, 17.839305], [3.795709, 6.678485, 17.823279], [6.527524, 3.957046, 17.861975], [6.554718, 6.685955, 17.839305], [5.139175, 2.566739, 0.015299], [5.169357, 5.33667, 0.015299], [2.48117, -0.149634, 0.015299], [7.915874, 5.347354, 0.015299], [5.168359, -0.12045, 0.015299], [6.527524, 3.957046, 1.910971], [6.554718, 6.685955, 1.93364], [3.819771, 1.211522, 1.93364], [6.516946, -1.452421, 1.93364], [3.795709, 6.678485, 1.949666], [7.876387, 5.293089, 3.778645], [5.168359, -0.12045, 4.063338], [10.603482, 5.34369, 3.77412], [5.195837, 5.31775, 3.77412], [2.426907, -0.110147, 3.778645], [3.288535, -0.397647, 13.660757], [8.163887, 6.154718, 13.660757], [4.891161, 1.759374, 13.660757], [4.331663, 5.590081, 13.662137], [6.527524, 3.957046, 13.961059], [5.168359, -0.12045, 11.789554], [7.351489, -1.740202, 11.825976], [4.070592, 7.497817, 11.826024], [6.266937, 5.851412, 11.825976], [2.98523, 1.499303, 11.825976], [4.370734, 5.600844, 9.886472], [6.527524, 3.957046, 9.886472], [3.248114, -0.406646, 9.886472], [8.172886, 6.114298, 9.886472], [4.882162, 1.799795, 9.886472], [6.266937, 5.851412, 7.946969], [8.423415, 4.218445, 7.946921], [5.168359, -0.12045, 7.983391], [7.351489, -1.740202, 7.946969], [4.070592, 7.497817, 7.946921], [8.163887, 6.154718, 6.112189], [4.891161, 1.759374, 6.112189], [4.331663, 5.590081, 6.110809], [6.527524, 3.957046, 5.811886], [3.288535, -0.397647, 6.112189]]}, "relaxed_by_dft_angstrom": {"symbols": ["Ir", "Ir", "Ir", "Ir", "Ir", "Ir", "Ir", "Ir", "Ir", "Ir", "Ir", "Ir", "Ir", "Ir", "Ir", "Ir", "Ir", "Ir", "Ir", "Ir", "Ir", "Ir", "Ir", "Ir", "Ir", "Ir", "Ir", "Ir", "Ir", "Ir", "Ir", "Ir", "Ir", "Ir", "Ir", "Ir", "Ir", "Ir", "Ir", "Ir", "Ir", "Ir", "Ir", "Ir", "Ir", "Ir", "Ir", "Ir", "Ir", "Ir", "Ir", "Ir", "Ir", "Ir", "Ir", "Ir", "Ir", "Ir", "Ir", "Ir", "Ir", "Ir", "Ir", "Ir", "Co", "Ir", "Ir", "Ir", "Ir", "Ir", "Ir", "Ir", "Ir", "Ir", "Ir", "Ir", "Ir", "Ir", "Ir", "Ir", "Ir", "Ir", "Ir", "Ir", "Ir", "Ir", "Ir", "Ir", "Ir", "Ir", "Ir", "Ir", "Ir", "Ir", "Ir", "Ir", "Ir", "Ir", "Ir", "Ir"], "cell": [[8.154992, -2.718331, 0.0], [2.718331, 8.154992, 0.0], [0.0, 0.0, 19.742347]], "positions": [[7.86115, 2.598835, 15.993095], [2.449074, 2.572341, 15.993095], [2.450028, 5.316212, 15.686702], [10.605974, 5.341751, 15.993095], [7.909966, -0.129649, 15.993733], [9.240089, 3.94211, 17.822633], [3.81496, 3.971982, 17.822633], [6.503678, 1.229574, 17.832676], [1.090863, 1.238716, 17.86243], [9.260791, 1.232949, 17.822633], [10.57036, 5.315789, 0.015299], [7.860986, -0.093215, 0.015299], [7.887112, 2.563221, 0.015299], [2.484688, 2.598304, 0.015299], [2.450028, 5.316212, 0.015299], [1.090863, 1.238716, 1.910515], [9.260791, 1.232949, 1.950312], [9.240089, 3.94211, 1.950312], [3.81496, 3.971982, 1.950312], [6.503678, 1.229574, 1.94027], [2.449074, 2.572341, 3.77985], [2.450028, 5.316212, 4.086243], [5.177558, 2.621158, 3.779212], [7.909966, -0.129649, 3.779212], [7.86115, 2.598835, 3.77985], [8.722943, 2.325479, 13.660228], [2.72243, 3.434134, 13.660228], [10.332618, 4.479958, 13.660228], [7.049545, 0.156411, 13.66068], [1.090863, 1.238716, 13.960874], [2.450028, 5.316212, 11.788115], [4.631851, 3.69566, 11.824734], [6.787455, 2.062932, 11.825539], [8.984468, 0.416058, 11.824734], [8.423198, 4.218433, 11.824734], [7.087607, 0.166111, 9.886473], [1.090863, 1.238716, 9.886473], [8.68408, 2.312195, 9.886473], [2.735714, 3.395272, 9.886473], [10.319335, 4.518821, 9.886473], [8.984468, 0.416058, 7.948211], [2.984977, 1.498647, 7.947406], [2.450028, 5.316212, 7.98483], [4.631851, 3.69566, 7.948211], [6.787455, 2.062932, 7.947406], [2.72243, 3.434134, 6.112717], [10.332618, 4.479958, 6.112717], [7.049545, 0.156411, 6.112265], [1.090863, 1.238716, 5.812071], [8.722943, 2.325479, 6.112717], [2.426751, -0.111251, 15.993733], [7.877491, 5.292935, 15.993733], [5.168359, -0.12045, 15.70533], [5.177558, 2.621158, 15.993733], [5.193899, 5.315258, 15.993095], [3.818335, 1.214869, 17.832676], [6.518382, -1.455769, 17.832676], [3.794258, 6.681143, 17.822633], [6.527524, 3.957046, 17.86243], [6.551371, 6.684519, 17.832676], [5.141124, 2.572177, 0.015299], [5.167936, 5.350872, 0.015299], [2.475732, -0.147685, 0.015299], [7.913925, 5.341915, 0.015299], [5.168359, -0.12045, 0.015299], [6.527524, 3.957046, 1.910515], [6.551371, 6.684519, 1.94027], [3.818335, 1.214869, 1.94027], [6.518382, -1.455769, 1.94027], [3.794258, 6.681143, 1.950312], [7.877491, 5.292935, 3.779212], [5.168359, -0.12045, 4.067615], [10.605974, 5.341751, 3.77985], [5.193899, 5.315258, 3.77985], [2.426751, -0.111251, 3.779212], [3.287172, -0.39731, 13.66068], [8.16355, 6.153356, 13.66068], [4.891498, 1.760737, 13.66068], [4.332106, 5.588614, 13.660228], [6.527524, 3.957046, 13.960874], [5.168359, -0.12045, 11.790922], [7.351741, -1.739546, 11.825539], [4.07058, 7.498034, 11.824734], [6.267593, 5.85116, 11.825539], [2.984977, 1.498647, 11.825539], [4.370968, 5.601897, 9.886473], [6.527524, 3.957046, 9.886473], [3.24911, -0.40701, 9.886473], [8.17325, 6.115294, 9.886473], [4.881798, 1.798799, 9.886473], [6.267593, 5.85116, 7.947406], [8.423198, 4.218433, 7.948211], [5.168359, -0.12045, 7.982023], [7.351741, -1.739546, 7.947406], [4.07058, 7.498034, 7.948211], [8.16355, 6.153356, 6.112265], [4.891498, 1.760737, 6.112265], [4.332106, 5.588614, 6.112717], [6.527524, 3.957046, 5.812071], [3.287172, -0.39731, 6.112265]]}}], "run_times": ["r²SCAN equation of state in the DFT code (1 atoms): 7 s on 16 vCPUs (AMD EPYC).", "vibrations with the learned potential PET-OMat (108 atoms): 88 s on 16 vCPUs (AMD EPYC).", "search for sites, and vibrations, with the learned potential PET-OMat, 4 runs (88 to 108 atoms): 107 to 241 s each on 16 vCPUs (AMD EPYC).", "r²SCAN relaxation, 4 runs (88 to 108 atoms): 32 to 170 s each on 16 vCPUs (AMD EPYC, Intel Xeon).", "r²SCAN relaxation, 11 runs (88 to 108 atoms): 183 to 1,327 s each on 60 vCPUs (AMD EPYC, Intel Xeon).", "search for the boundary's structure with the learned potential PET-OMat, 3 runs (88 to 100 atoms): 63 to 69 s each on 16 vCPUs (AMD EPYC)."]}